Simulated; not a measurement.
{"material": "Li in hcp Co at 550 K", "family": "solutes at the grain boundaries of liners, plugs and other chip metals", "design": {"metal": "hcp Co", "solute": "Li", "kelvin": 550}, "subject": "A solute's segregation to high-angle grain boundaries of a metal", "method": "The DFT code: r²SCAN with PAW at 420 eV and Gaussian smearing of 0.2 eV, extrapolated to none, with spin where the host is Co, and a starting spin on solutes that may keep one. One solute lies in a crystal of 96 to 128 atoms, or at one of three high-angle boundaries in a periodic bicrystal of 80 to 112. The learned potential PET-OMat (or PET-MAD, for Ti, and for O and F in Co, Mo and W) picks up to four sites at each, and DFT relaxes them. The boundaries' widths, the harmonic vibrations and the thermal expansion come from such a potential. White and Coghlan's isotherm combines the sites. Each energy is corrected, from DFT's stress, for the strain that the cell would release if the grain could swell or the boundary widen. The boundary's stiffness is the potential's.", "check_against_measurements": {"summary": "No usable free energy of one solute was found measured in any of these metals, so the checks are on others. On fourteen pairs in Cu, Ni, Al, Pt and Nb, the change between two solutes was 0.28 eV off, against 0.46 for predicting no change, and on ten in Fe it was 0.55 against 0.35, mostly since P and S were 1.1 and 0.7 eV too strong, with nearly every large change in the right direction. The measured values were about 0.6 of ours, so the error grows with the strength. Four pairs in hcp metals were checked, which is too few for a verdict. Ca and Y in Mg (−0.37 and −0.25 eV) were near the −0.32 and −0.27 that we derived from single boundaries' profiles (Mouhib 2024, whose own value from the peak is about −0.16, and Robson 2016). Co and Cr in Zr were too strong by 1.2 and 0.5 eV, against tracer diffusion's −0.07 and 0 (Corvalán Moya 2007), and the cause is unchecked. In an as-grown Ru film, which needn't be at equilibrium, one impurity that segregates in our calculation wasn't enriched at the boundaries (Wang and co-workers). Nothing checks the deepest site or the added volume, and the clean boundaries' energies, which the reports print, failed a check against hot metals, by threefold in W and Mo.", "properties": {"free energy of segregation to the boundaries": {"bar": "unchecked", "least_change_taken_as_resolved": "0.7 eV"}}, "failed": {"a clean boundary's energy": "an error in a change of 0.60 in the logarithm, against a bar of 0.30 and 0.50 for predicting no change"}}, "limits": "Three ordered boundaries stand for a polycrystal's. The sites fill independently, so solutes neither attract nor repel one another, beyond their own images 5 to 10 Å away. Whether the solute would dissolve or precipitate isn't tested. A site is set aside if the boundary rebuilds around it and stays so without the solute. In the small cell one grain can slide about 1 Å towards a solute. Such sites are kept, and their number is rough. A solute with no preference comes out near −0.05 eV, since the sites that are counted can make several monolayers. The boundaries in Ti, hcp Co and Au include twins or other boundaries of low energy, since some that are more general rebuild in the potential. r²SCAN in the DFT code gives hcp Co a fault of −75 mJ/m², against a measured 27 (Korner 1983), and magnetises Pd, which is held nonmagnetic here. The causes are unchecked. A solute with spin starts from one state in each cell, and no lower one is sought. In test cells of non-magnetic metals, of which only Cu's had a grain boundary, other starts lowered none by more than 0.13 eV, except Co in Au (0.7 eV). At the twist boundaries of Ti and hcp Co, the k-mesh lacks some of the cell's symmetry along its long axis, which the DFT code may warn of. The effect wasn't measured.", "values": [{"property": "volume that one dissolved atom adds", "value": 0.586, "unit": "Å³"}, {"property": "free energy of segregation to the boundaries", "value": -0.17, "unit": "eV"}, {"property": "segregation energy at the deepest site that was calculated", "value": -0.296, "unit": "eV"}], "free_energy_of_segregation_eV_by_kelvin": {"400": -0.179, "500": -0.172, "600": -0.169, "700": -0.17, "800": -0.174, "900": -0.179}, "report": "Co is hcp here, with a = 2.471 Å, c = 4.017 Å and a bulk modulus of 233 GPa, and is ferromagnetic, with 1.88 µB an atom.\nIn the grain, Li (in place of one Co, 12 neighbours at 2.47–2.48 Å and the next at 3.48) changes the volume by +0.59 Å³, or +6% of one Co atom's. The learned potential PET-OMat relaxed that cell, and r²SCAN relaxed it further.\nThe energy to move one Li from the grain to each site, without vibrations, so that a negative one attracts it. The learned potential PET-OMat picked and first relaxed these sites, and r²SCAN in the DFT code relaxed them further wherever its forces asked for that. A site's number names a place in that clean boundary, and is the same for every solute in this metal. Its count can take in other sites that are nearly alike.\n  (11-22) twin, clean 0.46 J/m² at 0 K:\n    -0.10 eV, counted as 19.8 sites/nm² (in place of one Co, 0.0 Å from site 1, with like sites only 2.31 Å apart, 11 neighbours at 2.33–2.58 Å and the next at 3.31)\n    -0.09 eV, counted as 9.9 sites/nm² (in place of one Co, 0.0 Å from site 3, with like sites only 2.48 Å apart, 12 neighbours at 2.50–2.58 Å and the next at 3.40)\n    +0.02 eV, counted as 49.5 sites/nm² (in place of one Co, 0.0 Å from site 4, with like sites only 2.45 Å apart, 12 neighbours at 2.46–2.54 Å and the next at 3.39)\n  (10-13) twin, clean 0.31 J/m² at 0 K:\n    -0.20 eV, counted as 5.3 sites/nm² (in place of one Co, 0.0 Å from site 4, with like sites only 2.47 Å apart, 12 neighbours at 2.50–2.56 Å and the next at 3.48)\n    -0.13 eV, counted as 10.7 sites/nm² (in place of one Co, 0.0 Å from site 1, with like sites only 2.33 Å apart, 11 neighbours at 2.33–2.50 Å and the next at 3.35)\n    -0.08 eV, counted as 26.7 sites/nm² (in place of one Co, 0.0 Å from site 8, with like sites only 2.47 Å apart, 12 neighbours at 2.40–2.52 Å and the next at 3.41)\n  Σ7(0001) twist, clean 0.39 J/m² at 0 K:\n    -0.30 eV, counted as 16.2 sites/nm² (in place of one Co, with the grains slid, 10 neighbours at 2.25–2.51 Å and the next at 3.21)\n    -0.02 eV, counted as 5.4 sites/nm² (in place of one Co, 0.1 Å from site 3, 12 neighbours at 2.43–2.53 Å and the next at 3.48)\n    +0.05 eV, counted as 54.0 sites/nm² (in place of one Co, 0.0 Å from site 5, with like sites only 2.46 Å apart, 12 neighbours at 2.41–2.53 Å and the next at 3.42)\nTo the three boundaries together, at 550 K and a quarter of a monolayer, the free energy of segregation is -0.17 eV. It would be -0.21 without the vibrations and thermal expansion, which are the learned potential's, on the structures that it relaxed.", "cells": [{"cell": "clean grain", "dft_version": "0.2.0", "k_mesh": [7, 7, 5], "energy_eV": -492626.2541884353, "stress_GPa": [[-0.0817, 0.0, -0.0], [0.0, -0.0817, -0.0], [-0.0, -0.0, -0.3744]], "total_site_moment_bohr_magnetons": 180.86, "start_made_by": "the ideal lattice", "start_angstrom": {"symbols": ["Co", "Co", "Co", "Co", "Co", "Co", "Co", "Co", "Co", "Co", "Co", "Co", "Co", "Co", "Co", "Co", "Co", "Co", "Co", "Co", "Co", "Co", "Co", "Co", "Co", "Co", "Co", "Co", "Co", "Co", "Co", "Co", "Co", "Co", "Co", "Co", "Co", "Co", "Co", "Co", "Co", "Co", "Co", "Co", "Co", "Co", "Co", "Co", "Co", "Co", "Co", "Co", "Co", "Co", "Co", "Co", "Co", "Co", "Co", "Co", "Co", "Co", "Co", "Co", "Co", "Co", "Co", "Co", "Co", "Co", "Co", "Co", "Co", "Co", "Co", "Co", "Co", "Co", "Co", "Co", "Co", "Co", "Co", "Co", "Co", "Co", "Co", "Co", "Co", "Co", "Co", "Co", "Co", "Co", "Co", "Co"], "cell": [[9.8848, 0.0, 0.0], [-4.9424, 8.560488, 0.0], [0.0, 0.0, 12.0507]], "positions": [[0.0, 0.0, 0.0], [0.0, 1.426748, 2.00845], [0.0, 0.0, 4.0169], [0.0, 1.426748, 6.02535], [0.0, 0.0, 8.0338], [0.0, 1.426748, 10.04225], [-1.2356, 2.140122, 0.0], [-1.2356, 3.56687, 2.00845], [-1.2356, 2.140122, 4.0169], [-1.2356, 3.56687, 6.02535], [-1.2356, 2.140122, 8.0338], [-1.2356, 3.56687, 10.04225], [-2.4712, 4.280244, 0.0], [-2.4712, 5.706992, 2.00845], [-2.4712, 4.280244, 4.0169], [-2.4712, 5.706992, 6.02535], [-2.4712, 4.280244, 8.0338], [-2.4712, 5.706992, 10.04225], [-3.7068, 6.420366, 0.0], [-3.7068, 7.847114, 2.00845], [-3.7068, 6.420366, 4.0169], [-3.7068, 7.847114, 6.02535], [-3.7068, 6.420366, 8.0338], [-3.7068, 7.847114, 10.04225], [2.4712, 0.0, 0.0], [2.4712, 1.426748, 2.00845], [2.4712, 0.0, 4.0169], [2.4712, 1.426748, 6.02535], [2.4712, 0.0, 8.0338], [2.4712, 1.426748, 10.04225], [1.2356, 2.140122, 0.0], [1.2356, 3.56687, 2.00845], [1.2356, 2.140122, 4.0169], [1.2356, 3.56687, 6.02535], [1.2356, 2.140122, 8.0338], [1.2356, 3.56687, 10.04225], [0.0, 4.280244, 0.0], [0.0, 5.706992, 2.00845], [0.0, 4.280244, 4.0169], [0.0, 5.706992, 6.02535], [0.0, 4.280244, 8.0338], [0.0, 5.706992, 10.04225], [-1.2356, 6.420366, 0.0], [-1.2356, 7.847114, 2.00845], [-1.2356, 6.420366, 4.0169], [-1.2356, 7.847114, 6.02535], [-1.2356, 6.420366, 8.0338], [-1.2356, 7.847114, 10.04225], [4.9424, 0.0, 0.0], [4.9424, 1.426748, 2.00845], [4.9424, 0.0, 4.0169], [4.9424, 1.426748, 6.02535], [4.9424, 0.0, 8.0338], [4.9424, 1.426748, 10.04225], [3.7068, 2.140122, 0.0], [3.7068, 3.56687, 2.00845], [3.7068, 2.140122, 4.0169], [3.7068, 3.56687, 6.02535], [3.7068, 2.140122, 8.0338], [3.7068, 3.56687, 10.04225], [2.4712, 4.280244, 0.0], [2.4712, 5.706992, 2.00845], [2.4712, 4.280244, 4.0169], [2.4712, 5.706992, 6.02535], [2.4712, 4.280244, 8.0338], [2.4712, 5.706992, 10.04225], [1.2356, 6.420366, 0.0], [1.2356, 7.847114, 2.00845], [1.2356, 6.420366, 4.0169], [1.2356, 7.847114, 6.02535], [1.2356, 6.420366, 8.0338], [1.2356, 7.847114, 10.04225], [7.4136, 0.0, 0.0], [7.4136, 1.426748, 2.00845], [7.4136, 0.0, 4.0169], [7.4136, 1.426748, 6.02535], [7.4136, 0.0, 8.0338], [7.4136, 1.426748, 10.04225], [6.178, 2.140122, 0.0], [6.178, 3.56687, 2.00845], [6.178, 2.140122, 4.0169], [6.178, 3.56687, 6.02535], [6.178, 2.140122, 8.0338], [6.178, 3.56687, 10.04225], [4.9424, 4.280244, 0.0], [4.9424, 5.706992, 2.00845], [4.9424, 4.280244, 4.0169], [4.9424, 5.706992, 6.02535], [4.9424, 4.280244, 8.0338], [4.9424, 5.706992, 10.04225], [3.7068, 6.420366, 0.0], [3.7068, 7.847114, 2.00845], [3.7068, 6.420366, 4.0169], [3.7068, 7.847114, 6.02535], [3.7068, 6.420366, 8.0338], [3.7068, 7.847114, 10.04225]]}, "relaxed_by_dft_angstrom": {"symbols": ["Co", "Co", "Co", "Co", "Co", "Co", "Co", "Co", "Co", "Co", "Co", "Co", "Co", "Co", "Co", "Co", "Co", "Co", "Co", "Co", "Co", "Co", "Co", "Co", "Co", "Co", "Co", "Co", "Co", "Co", "Co", "Co", "Co", "Co", "Co", "Co", "Co", "Co", "Co", "Co", "Co", "Co", "Co", "Co", "Co", "Co", "Co", "Co", "Co", "Co", "Co", "Co", "Co", "Co", "Co", "Co", "Co", "Co", "Co", "Co", "Co", "Co", "Co", "Co", "Co", "Co", "Co", "Co", "Co", "Co", "Co", "Co", "Co", "Co", "Co", "Co", "Co", "Co", "Co", "Co", "Co", "Co", "Co", "Co", "Co", "Co", "Co", "Co", "Co", "Co", "Co", "Co", "Co", "Co", "Co", "Co"], "cell": [[9.8848, 0.0, 0.0], [-4.9424, 8.560488, 0.0], [0.0, 0.0, 12.0507]], "positions": [[-0.0, 0.0, -0.0], [-0.0, 1.426748, 2.00845], [-0.0, 0.0, 4.0169], [-0.0, 1.426748, 6.02535], [-0.0, 0.0, 8.0338], [-0.0, 1.426748, 10.04225], [-1.2356, 2.140122, -0.0], [-1.2356, 3.56687, 2.00845], [-1.2356, 2.140122, 4.0169], [-1.2356, 3.56687, 6.02535], [-1.2356, 2.140122, 8.0338], [-1.2356, 3.56687, 10.04225], [-2.4712, 4.280244, -0.0], [-2.4712, 5.706992, 2.00845], [-2.4712, 4.280244, 4.0169], [-2.4712, 5.706992, 6.02535], [-2.4712, 4.280244, 8.0338], [-2.4712, 5.706992, 10.04225], [-3.7068, 6.420366, -0.0], [-3.7068, 7.847114, 2.00845], [-3.7068, 6.420366, 4.0169], [-3.7068, 7.847114, 6.02535], [-3.7068, 6.420366, 8.0338], [-3.7068, 7.847114, 10.04225], [2.4712, 0.0, -0.0], [2.4712, 1.426748, 2.00845], [2.4712, 0.0, 4.0169], [2.4712, 1.426748, 6.02535], [2.4712, 0.0, 8.0338], [2.4712, 1.426748, 10.04225], [1.2356, 2.140122, -0.0], [1.2356, 3.56687, 2.00845], [1.2356, 2.140122, 4.0169], [1.2356, 3.56687, 6.02535], [1.2356, 2.140122, 8.0338], [1.2356, 3.56687, 10.04225], [-0.0, 4.280244, -0.0], [-0.0, 5.706992, 2.00845], [-0.0, 4.280244, 4.0169], [-0.0, 5.706992, 6.02535], [-0.0, 4.280244, 8.0338], [-0.0, 5.706992, 10.04225], [-1.2356, 6.420366, -0.0], [-1.2356, 7.847114, 2.00845], [-1.2356, 6.420366, 4.0169], [-1.2356, 7.847114, 6.02535], [-1.2356, 6.420366, 8.0338], [-1.2356, 7.847114, 10.04225], [4.9424, 0.0, -0.0], [4.9424, 1.426748, 2.00845], [4.9424, 0.0, 4.0169], [4.9424, 1.426748, 6.02535], [4.9424, 0.0, 8.0338], [4.9424, 1.426748, 10.04225], [3.7068, 2.140122, -0.0], [3.7068, 3.56687, 2.00845], [3.7068, 2.140122, 4.0169], [3.7068, 3.56687, 6.02535], [3.7068, 2.140122, 8.0338], [3.7068, 3.56687, 10.04225], [2.4712, 4.280244, -0.0], [2.4712, 5.706992, 2.00845], [2.4712, 4.280244, 4.0169], [2.4712, 5.706992, 6.02535], [2.4712, 4.280244, 8.0338], [2.4712, 5.706992, 10.04225], [1.2356, 6.420366, -0.0], [1.2356, 7.847114, 2.00845], [1.2356, 6.420366, 4.0169], [1.2356, 7.847114, 6.02535], [1.2356, 6.420366, 8.0338], [1.2356, 7.847114, 10.04225], [7.4136, 0.0, -0.0], [7.4136, 1.426748, 2.00845], [7.4136, 0.0, 4.0169], [7.4136, 1.426748, 6.02535], [7.4136, 0.0, 8.0338], [7.4136, 1.426748, 10.04225], [6.178, 2.140122, -0.0], [6.178, 3.56687, 2.00845], [6.178, 2.140122, 4.0169], [6.178, 3.56687, 6.02535], [6.178, 2.140122, 8.0338], [6.178, 3.56687, 10.04225], [4.9424, 4.280244, -0.0], [4.9424, 5.706992, 2.00845], [4.9424, 4.280244, 4.0169], [4.9424, 5.706992, 6.02535], [4.9424, 4.280244, 8.0338], [4.9424, 5.706992, 10.04225], [3.7068, 6.420366, -0.0], [3.7068, 7.847114, 2.00845], [3.7068, 6.420366, 4.0169], [3.7068, 7.847114, 6.02535], [3.7068, 6.420366, 8.0338], [3.7068, 7.847114, 10.04225]]}}, {"cell": "grain with one Li", "site": "in place of one Co, 12 neighbours at 2.47–2.48 Å and the next at 3.48", "energy_from_the_grain_eV": 0.0, "dft_version": "0.2.0", "k_mesh": [7, 7, 5], "energy_eV": -487699.06536184764, "stress_GPa": [[-0.1856, -0.0, -0.0], [-0.0, -0.1856, -0.0], [-0.0, -0.0, -0.5679]], "total_site_moment_bohr_magnetons": 179.01, "start_made_by": "relaxation in the learned potential PET-OMat", "start_angstrom": {"symbols": ["Li", "Co", "Co", "Co", "Co", "Co", "Co", "Co", "Co", "Co", "Co", "Co", "Co", "Co", "Co", "Co", "Co", "Co", "Co", "Co", "Co", "Co", "Co", "Co", "Co", "Co", "Co", "Co", "Co", "Co", "Co", "Co", "Co", "Co", "Co", "Co", "Co", "Co", "Co", "Co", "Co", "Co", "Co", "Co", "Co", "Co", "Co", "Co", "Co", "Co", "Co", "Co", "Co", "Co", "Co", "Co", "Co", "Co", "Co", "Co", "Co", "Co", "Co", "Co", "Co", "Co", "Co", "Co", "Co", "Co", "Co", "Co", "Co", "Co", "Co", "Co", "Co", "Co", "Co", "Co", "Co", "Co", "Co", "Co", "Co", "Co", "Co", "Co", "Co", "Co", "Co", "Co", "Co", "Co", "Co", "Co"], "cell": [[9.8848, 0.0, 0.0], [-4.9424, 8.560488, 0.0], [0.0, 0.0, 12.0507]], "positions": [[0.000944, 0.003896, 0.004883], [0.000944, 1.434322, 2.038319], [0.000944, 0.003896, 4.033375], [0.000944, 1.432977, 6.030233], [0.000944, 0.003896, 8.027091], [0.000944, 1.434322, 10.022147], [-1.23532, 2.161529, 0.004883], [-1.23438, 3.573213, 2.016073], [-1.235517, 2.145024, 4.021792], [-1.234726, 3.57094, 6.030233], [-1.235517, 2.145024, 8.038675], [-1.23438, 3.573213, 10.044393], [-2.468398, 4.285213, 0.004883], [-2.467999, 5.709904, 2.016073], [-2.47056, 4.283965, 4.024085], [-2.470141, 5.710741, 6.030233], [-2.47056, 4.283965, 8.036381], [-2.467999, 5.709904, 10.044393], [-3.691023, 6.414932, 0.004883], [-3.702671, 7.849172, 2.038319], [-3.705416, 6.423014, 4.021792], [-3.703836, 7.849844, 6.030233], [-3.705416, 6.423014, 8.038675], [-3.702671, 7.849172, 10.022147], [2.487641, -0.004284, 0.004883], [2.463848, 1.425855, 2.000874], [2.473445, 0.004139, 4.021792], [2.472211, 1.430683, 6.030233], [2.473445, 0.004139, 8.038675], [2.463848, 1.425855, 10.059592], [1.237209, 2.161529, 0.004883], [1.236268, 3.573213, 2.016073], [1.237405, 2.145024, 4.021792], [1.236614, 3.57094, 6.030233], [1.237405, 2.145024, 8.038675], [1.236268, 3.573213, 10.044393], [0.000944, 4.289839, 0.004883], [0.000944, 5.710888, 2.01663], [0.000944, 4.284601, 4.022794], [0.000944, 5.710888, 6.030233], [0.000944, 4.284601, 8.037672], [0.000944, 5.710888, 10.043836], [-1.22972, 6.421413, 0.004883], [-1.232675, 7.849548, 2.016073], [-1.234257, 6.424032, 4.022794], [-1.234471, 7.850984, 6.030233], [-1.234257, 6.424032, 8.037672], [-1.232675, 7.849548, 10.044393], [4.943344, 0.001751, 0.004883], [4.943344, 1.430437, 2.015156], [4.943344, 0.004248, 4.024085], [4.943344, 1.431965, 6.030233], [4.943344, 0.004248, 8.036381], [4.943344, 1.430437, 10.04531], [3.710883, 2.145831, 0.004883], [3.707564, 3.57087, 2.015156], [3.706324, 2.143199, 4.019058], [3.708887, 3.570106, 6.030233], [3.706324, 2.143199, 8.041409], [3.707564, 3.57087, 10.04531], [2.470286, 4.285213, 0.004883], [2.469887, 5.709904, 2.016073], [2.472449, 4.283965, 4.024085], [2.472029, 5.710741, 6.030233], [2.472449, 4.283965, 8.036381], [2.469887, 5.709904, 10.044393], [1.231609, 6.421413, 0.004883], [1.234564, 7.849548, 2.016073], [1.236145, 6.424032, 4.022794], [1.236359, 7.850984, 6.030233], [1.236145, 6.424032, 8.037672], [1.234564, 7.849548, 10.044393], [7.399047, -0.004284, 0.004883], [7.42284, 1.425855, 2.000874], [7.413243, 0.004139, 4.021792], [7.414477, 1.430683, 6.030233], [7.413243, 0.004139, 8.038675], [7.42284, 1.425855, 10.059592], [6.175805, 2.145831, 0.004883], [6.179124, 3.57087, 2.015156], [6.180364, 2.143199, 4.019058], [6.177801, 3.570106, 6.030233], [6.180364, 2.143199, 8.041409], [6.179124, 3.57087, 10.04531], [4.943344, 4.280516, 0.004883], [4.943344, 5.720468, 2.000874], [4.943344, 4.28578, 4.019058], [4.943344, 5.710811, 6.030233], [4.943344, 4.28578, 8.041409], [4.943344, 5.720468, 10.059592], [3.692911, 6.414932, 0.004883], [3.70456, 7.849172, 2.038319], [3.707304, 6.423014, 4.021792], [3.705724, 7.849844, 6.030233], [3.707304, 6.423014, 8.038675], [3.70456, 7.849172, 10.022147]]}, "relaxed_by_dft_angstrom": {"symbols": ["Li", "Co", "Co", "Co", "Co", "Co", "Co", "Co", "Co", "Co", "Co", "Co", "Co", "Co", "Co", "Co", "Co", "Co", "Co", "Co", "Co", "Co", "Co", "Co", "Co", "Co", "Co", "Co", "Co", "Co", "Co", "Co", "Co", "Co", "Co", "Co", "Co", "Co", "Co", "Co", "Co", "Co", "Co", "Co", "Co", "Co", "Co", "Co", "Co", "Co", "Co", "Co", "Co", "Co", "Co", "Co", "Co", "Co", "Co", "Co", "Co", "Co", "Co", "Co", "Co", "Co", "Co", "Co", "Co", "Co", "Co", "Co", "Co", "Co", "Co", "Co", "Co", "Co", "Co", "Co", "Co", "Co", "Co", "Co", "Co", "Co", "Co", "Co", "Co", "Co", "Co", "Co", "Co", "Co", "Co", "Co"], "cell": [[9.8848, 0.0, 0.0], [-4.9424, 8.560488, 0.0], [0.0, 0.0, 12.0507]], "positions": [[0.000944, 0.003896, 0.004883], [0.000944, 1.430094, 2.025697], [0.000944, 0.003896, 4.063757], [0.000944, 1.436361, 6.030233], [0.000944, 0.003896, 7.99671], [0.000944, 1.430094, 10.034769], [-1.228671, 2.158402, 0.004883], [-1.235916, 3.575268, 2.014053], [-1.235316, 2.142665, 4.009431], [-1.235784, 3.569766, 6.030233], [-1.235316, 2.142665, 8.051035], [-1.235916, 3.575268, 10.046413], [-2.47389, 4.282042, 0.004883], [-2.466987, 5.707546, 2.014053], [-2.468999, 4.284866, 4.021922], [-2.471686, 5.710412, 6.030233], [-2.468999, 4.284866, 8.038544], [-2.466987, 5.707546, 10.046413], [-3.690407, 6.422254, 0.004883], [-3.706333, 7.851286, 2.025697], [-3.707358, 6.424368, 4.009431], [-3.700905, 7.848152, 6.030233], [-3.707358, 6.424368, 8.051035], [-3.706333, 7.851286, 10.034769], [2.481608, -0.008479, 0.004883], [2.468212, 1.428374, 2.009019], [2.471302, 0.005144, 4.009431], [2.47112, 1.430053, 6.030233], [2.471302, 0.005144, 8.051035], [2.468212, 1.428374, 10.051447], [1.230559, 2.158402, 0.004883], [1.237804, 3.575268, 2.014053], [1.237204, 2.142665, 4.009431], [1.237672, 3.569766, 6.030233], [1.237204, 2.142665, 8.051035], [1.237804, 3.575268, 10.046413], [0.000944, 4.293815, 0.004883], [0.000944, 5.710888, 2.019081], [0.000944, 4.28434, 4.02634], [0.000944, 5.710888, 6.030233], [0.000944, 4.28434, 8.034126], [0.000944, 5.710888, 10.041385], [-1.226278, 6.419425, 0.004883], [-1.230127, 7.849851, 2.014053], [-1.234483, 6.424163, 4.02634], [-1.234958, 7.852487, 6.030233], [-1.234483, 6.424163, 8.034126], [-1.230127, 7.849851, 10.046413], [4.943344, 0.008093, 0.004883], [4.943344, 1.432338, 2.013794], [4.943344, 0.002445, 4.021922], [4.943344, 1.431322, 6.030233], [4.943344, 0.002445, 8.038544], [4.943344, 1.432338, 10.046672], [3.712067, 2.146514, 0.004883], [3.709211, 3.569919, 2.013794], [3.707183, 2.143694, 4.023925], [3.708331, 3.570427, 6.030233], [3.707183, 2.143694, 8.036541], [3.709211, 3.569919, 10.046672], [2.475778, 4.282042, 0.004883], [2.468876, 5.707546, 2.014053], [2.470887, 4.284866, 4.021922], [2.473574, 5.710412, 6.030233], [2.470887, 4.284866, 8.038544], [2.468876, 5.707546, 10.046413], [1.228166, 6.419425, 0.004883], [1.232015, 7.849851, 2.014053], [1.236371, 6.424163, 4.02634], [1.236846, 7.852487, 6.030233], [1.236371, 6.424163, 8.034126], [1.232015, 7.849851, 10.046413], [7.40508, -0.008479, 0.004883], [7.418476, 1.428374, 2.009019], [7.415386, 0.005144, 4.009431], [7.415568, 1.430053, 6.030233], [7.415386, 0.005144, 8.051035], [7.418476, 1.428374, 10.051447], [6.174621, 2.146514, 0.004883], [6.177477, 3.569919, 2.013794], [6.179505, 2.143694, 4.023925], [6.178357, 3.570427, 6.030233], [6.179505, 2.143694, 8.036541], [6.177477, 3.569919, 10.046672], [4.943344, 4.279149, 0.004883], [4.943344, 5.715429, 2.009019], [4.943344, 4.284788, 4.023925], [4.943344, 5.712071, 6.030233], [4.943344, 4.284788, 8.036541], [4.943344, 5.715429, 10.051447], [3.692295, 6.422254, 0.004883], [3.708221, 7.851286, 2.025697], [3.709246, 6.424368, 4.009431], [3.702793, 7.848152, 6.030233], [3.709246, 6.424368, 8.051035], [3.708221, 7.851286, 10.034769]]}}, {"cell": "clean (11-22) twin boundary", "dft_version": "0.2.0", "k_mesh": [5, 5, 2], "energy_eV": -410519.5424346271, "stress_GPa": [[1.3604, -0.0, -0.0], [-0.0, 0.4799, -0.1752], [-0.0, -0.1752, 0.0908]], "total_site_moment_bohr_magnetons": 152.52, "start_made_by": "relaxation in the learned potential PET-OMat", "start_angstrom": {"symbols": ["Co", "Co", "Co", "Co", "Co", "Co", "Co", "Co", "Co", "Co", "Co", "Co", "Co", "Co", "Co", "Co", "Co", "Co", "Co", "Co", "Co", "Co", "Co", "Co", "Co", "Co", "Co", "Co", "Co", "Co", "Co", "Co", "Co", "Co", "Co", "Co", "Co", "Co", "Co", "Co", "Co", "Co", "Co", "Co", "Co", "Co", "Co", "Co", "Co", "Co", "Co", "Co", "Co", "Co", "Co", "Co", "Co", "Co", "Co", "Co", "Co", "Co", "Co", "Co", "Co", "Co", "Co", "Co", "Co", "Co", "Co", "Co", "Co", "Co", "Co", "Co", "Co", "Co", "Co", "Co"], "cell": [[4.280244, 4.716176, -0.0], [-4.280244, 4.716176, -0.0], [0.0, 0.786029, 21.322806]], "positions": [[0.723944, 2.575243, 16.57412], [1.429356, 4.933331, 16.57412], [-1.423323, 6.639956, 17.659697], [-0.703622, 8.998044, 17.659697], [-3.556902, 5.983425, 18.693677], [1.429957, 3.625337, 18.693677], [2.86173, 5.321001, 19.757704], [-0.70843, 7.679089, 19.757704], [0.722395, 4.665199, 20.803039], [-2.849339, 7.023287, 20.803039], [2.862517, 3.218918, 0.538792], [-0.709217, 5.577006, 0.538792], [0.721608, 2.563116, 1.584127], [-2.848552, 4.921204, 1.584127], [-1.41678, 6.616868, 2.648154], [3.570079, 4.25878, 2.648154], [0.716799, 1.244161, 3.682134], [1.4365, 3.602249, 3.682134], [-1.416178, 5.308874, 4.767712], [-0.710766, 7.666962, 4.767712], [3.580911, 5.60091, 15.579038], [-1.427612, 7.958998, 15.579038], [0.703545, 3.863299, 14.423604], [-2.830489, 6.221387, 14.423604], [-1.425213, 7.945922, 13.262714], [-0.701731, 5.587834, 13.262714], [0.724181, 2.568097, 12.275909], [1.429119, 4.926185, 12.275909], [-1.421159, 6.626844, 11.177672], [-0.705785, 8.984932, 11.177672], [0.718963, 1.257273, 10.164159], [1.434337, 3.615361, 10.164159], [-1.415941, 5.31602, 9.065922], [-0.711003, 7.674108, 9.065922], [0.714909, 4.65437, 8.079118], [1.438391, 2.296283, 8.079118], [2.843667, 4.020818, 6.918227], [-0.690367, 6.378906, 6.918227], [1.440789, 2.283207, 5.762793], [-3.567734, 4.641295, 5.762793], [0.723944, 7.291419, 16.57412], [-2.850888, 4.933331, 16.57412], [2.856921, 6.639956, 17.659697], [-0.703622, 4.281868, 17.659697], [0.723342, 5.983425, 18.693677], [1.429957, 8.341513, 18.693677], [-1.418514, 5.321001, 19.757704], [-0.70843, 2.962913, 19.757704], [0.722395, 9.381375, 20.803039], [1.430905, 7.023287, 20.803039], [-1.417727, 3.218918, 0.538792], [-0.709217, 0.86083, 0.538792], [0.721608, 7.279292, 1.584127], [1.431692, 4.921204, 1.584127], [-1.41678, 1.900692, 2.648154], [-0.710165, 4.25878, 2.648154], [0.716799, 5.960337, 3.682134], [-2.843743, 3.602249, 3.682134], [2.864065, 5.308874, 4.767712], [-0.710766, 2.950786, 4.767712], [-0.699333, 5.60091, 15.579038], [-1.427612, 3.242822, 15.579038], [0.703545, 8.579475, 14.423604], [1.449755, 6.221387, 14.423604], [-1.425213, 3.229747, 13.262714], [3.578513, 5.587834, 13.262714], [0.724181, 7.284273, 12.275909], [-2.851125, 4.926185, 12.275909], [2.859085, 6.626844, 11.177672], [-0.705785, 4.268756, 11.177672], [0.718963, 5.973449, 10.164159], [-2.845907, 3.615361, 10.164159], [2.864303, 5.31602, 9.065922], [-0.711003, 2.957932, 9.065922], [-3.565335, 4.65437, 8.079118], [1.438391, 7.012458, 8.079118], [-1.436577, 4.020818, 6.918227], [-0.690367, 1.66273, 6.918227], [1.440789, 6.999383, 5.762793], [0.71251, 4.641295, 5.762793]]}, "relaxed_by_dft_angstrom": {"symbols": ["Co", "Co", "Co", "Co", "Co", "Co", "Co", "Co", "Co", "Co", "Co", "Co", "Co", "Co", "Co", "Co", "Co", "Co", "Co", "Co", "Co", "Co", "Co", "Co", "Co", "Co", "Co", "Co", "Co", "Co", "Co", "Co", "Co", "Co", "Co", "Co", "Co", "Co", "Co", "Co", "Co", "Co", "Co", "Co", "Co", "Co", "Co", "Co", "Co", "Co", "Co", "Co", "Co", "Co", "Co", "Co", "Co", "Co", "Co", "Co", "Co", "Co", "Co", "Co", "Co", "Co", "Co", "Co", "Co", "Co", "Co", "Co", "Co", "Co", "Co", "Co", "Co", "Co", "Co", "Co"], "cell": [[4.280244, 4.716176, 0.0], [-4.280244, 4.716176, 0.0], [0.0, 0.786029, 21.322806]], "positions": [[0.732962, 2.529974, 16.562484], [1.420337, 4.888062, 16.562484], [-1.426936, 6.599823, 17.658093], [-0.700009, 8.957911, 17.658093], [-3.56011, 5.962594, 18.68955], [1.433165, 3.604506, 18.68955], [2.861705, 5.31477, 19.758347], [-0.708406, 7.672858, 19.758347], [0.724321, 4.660887, 20.80102], [-2.851266, 7.018975, 20.80102], [2.864443, 3.22323, 0.540811], [-0.711144, 5.581318, 0.540811], [0.721583, 2.569347, 1.583484], [-2.848528, 4.927435, 1.583484], [-1.419988, 6.637699, 2.652281], [3.573287, 4.279611, 2.652281], [0.713186, 1.284294, 3.683738], [1.440113, 3.642382, 3.683738], [-1.40716, 5.354143, 4.779347], [-0.719785, 7.712231, 4.779347], [3.563577, 5.572901, 15.574572], [-1.410278, 7.930989, 15.574572], [0.697778, 3.814383, 14.421093], [-2.824722, 6.172471, 14.421093], [-1.410593, 7.943969, 13.262418], [-0.716351, 5.585881, 13.262418], [0.733114, 2.537089, 12.284213], [1.420186, 4.895177, 12.284213], [-1.429402, 6.611504, 11.176826], [-0.697543, 8.969592, 11.176826], [0.71072, 1.272613, 10.165005], [1.442579, 3.630701, 10.165005], [-1.407008, 5.347028, 9.057618], [-0.719936, 7.705116, 9.057618], [0.729529, 4.656324, 8.079413], [1.423771, 2.298236, 8.079413], [2.8379, 4.069734, 6.920738], [-0.6846, 6.427822, 6.920738], [1.423455, 2.311216, 5.76726], [-3.5504, 4.669304, 5.76726], [0.732962, 7.24615, 16.562484], [-2.859907, 4.888062, 16.562484], [2.853308, 6.599823, 17.658093], [-0.700009, 4.241735, 17.658093], [0.720134, 5.962594, 18.68955], [1.433165, 8.320682, 18.68955], [-1.418539, 5.31477, 19.758347], [-0.708406, 2.956682, 19.758347], [0.724321, 9.377063, 20.80102], [1.428978, 7.018975, 20.80102], [-1.415801, 3.22323, 0.540811], [-0.711144, 0.865142, 0.540811], [0.721583, 7.285523, 1.583484], [1.431716, 4.927435, 1.583484], [-1.419988, 1.921523, 2.652281], [-0.706957, 4.279611, 2.652281], [0.713186, 6.00047, 3.683738], [-2.840131, 3.642382, 3.683738], [2.873084, 5.354143, 4.779347], [-0.719785, 2.996055, 4.779347], [-0.716667, 5.572901, 15.574572], [-1.410278, 3.214813, 15.574572], [0.697778, 8.530559, 14.421093], [1.455522, 6.172471, 14.421093], [-1.410593, 3.227793, 13.262418], [3.563893, 5.585881, 13.262418], [0.733114, 7.253265, 12.284213], [-2.860058, 4.895177, 12.284213], [2.850842, 6.611504, 11.176826], [-0.697543, 4.253416, 11.176826], [0.71072, 5.988789, 10.165005], [-2.837665, 3.630701, 10.165005], [2.873236, 5.347028, 9.057618], [-0.719936, 2.98894, 9.057618], [-3.550715, 4.656324, 8.079413], [1.423771, 7.014412, 8.079413], [-1.442344, 4.069734, 6.920738], [-0.6846, 1.711646, 6.920738], [1.423455, 7.027392, 5.76726], [0.729844, 4.669304, 5.76726]]}}, {"cell": "(11-22) twin boundary with one Li", "site": "in place of one Co, 0.0 Å from site 1, with like sites only 2.31 Å apart, 11 neighbours at 2.33–2.58 Å and the next at 3.31", "energy_from_the_grain_eV": -0.096, "dft_version": "0.2.0", "k_mesh": [5, 5, 2], "energy_eV": -405592.4489134101, "stress_GPa": [[1.1128, 0.0406, -0.0349], [0.0406, 0.457, 0.045], [-0.0349, 0.045, -0.2588]], "total_site_moment_bohr_magnetons": 150.59, "start_made_by": "relaxation in the learned potential PET-OMat", "start_angstrom": {"symbols": ["Co", "Co", "Co", "Co", "Co", "Co", "Co", "Co", "Co", "Co", "Co", "Co", "Co", "Co", "Co", "Co", "Co", "Co", "Co", "Co", "Co", "Co", "Co", "Co", "Co", "Co", "Co", "Co", "Co", "Co", "Co", "Co", "Co", "Co", "Co", "Co", "Co", "Co", "Co", "Co", "Co", "Co", "Co", "Co", "Co", "Co", "Co", "Co", "Co", "Co", "Co", "Co", "Co", "Co", "Co", "Co", "Co", "Co", "Co", "Co", "Co", "Co", "Co", "Co", "Co", "Co", "Co", "Co", "Co", "Co", "Co", "Co", "Co", "Co", "Co", "Li", "Co", "Co", "Co", "Co"], "cell": [[4.280244, 4.716176, 0.0], [-4.280244, 4.716176, 0.0], [0.0, 0.786029, 21.322806]], "positions": [[0.734469, 2.539097, 16.56843], [1.422276, 4.897422, 16.568419], [-1.425609, 6.612226, 17.663456], [-0.697476, 8.970783, 17.661947], [-3.558378, 5.975565, 18.69498], [1.435488, 3.618072, 18.694375], [2.863573, 5.329373, 19.763025], [-0.70575, 7.688089, 19.76253], [0.726382, 4.676778, 20.80595], [-2.848395, 7.035738, 20.805499], [2.867003, 3.241215, 0.545404], [-0.708253, 5.599343, 0.54422], [0.724897, 2.588586, 1.589028], [-2.845655, 4.947369, 1.585799], [-1.41754, 6.657939, 2.65601], [3.575551, 4.30028, 2.656744], [0.71765, 1.304529, 3.688195], [1.441869, 3.666931, 3.69043], [-1.404293, 5.372458, 4.78014], [-0.720739, 7.736394, 4.781817], [3.566619, 5.584868, 15.578485], [-1.410886, 7.942125, 15.580517], [0.699663, 3.807448, 14.426306], [-2.825735, 6.166656, 14.429025], [-1.407527, 7.91497, 13.26915], [-0.718609, 5.559309, 13.271476], [0.735017, 2.510168, 12.29029], [1.422918, 4.873299, 12.291046], [-1.420635, 6.58326, 11.183842], [-0.691271, 8.948228, 11.190673], [0.721216, 1.244459, 10.171314], [1.450813, 3.598024, 10.178148], [-1.384539, 5.318902, 9.057453], [-0.725387, 7.691699, 9.078992], [0.739882, 4.600362, 8.09253], [1.438149, 2.267697, 8.093146], [2.853136, 4.074673, 6.934412], [-0.710432, 6.418989, 6.900118], [1.420851, 2.340135, 5.772527], [-3.541148, 4.687787, 5.770488], [0.735, 7.255849, 16.568663], [-2.857996, 4.897603, 16.568045], [2.854844, 6.611901, 17.662347], [-0.697814, 4.254208, 17.661996], [0.721679, 5.975474, 18.694849], [1.435596, 8.333992, 18.694235], [-1.41659, 5.329218, 19.76318], [-0.70571, 2.971727, 19.762311], [0.726358, 9.393343, 20.805147], [1.431881, 7.03533, 20.804709], [-1.41348, 3.240504, 0.54541], [-0.707929, 0.883549, 0.544705], [0.724299, 7.304301, 1.586251], [1.434877, 4.946844, 1.586813], [-1.415099, 1.939318, 2.65686], [-0.703472, 4.300205, 2.654335], [0.719033, 6.023601, 3.686753], [-2.837029, 3.661237, 3.685332], [2.878665, 5.377862, 4.7917], [-0.712107, 3.020067, 4.778609], [-0.713404, 5.585768, 15.581307], [-1.410788, 3.226538, 15.578785], [0.699548, 8.523784, 14.425153], [1.455666, 6.164994, 14.427914], [-1.404903, 3.195154, 13.266924], [3.562544, 5.561197, 13.266235], [0.735108, 7.227609, 12.294134], [-2.855428, 4.86807, 12.289653], [2.851103, 6.590181, 11.16732], [-0.69251, 4.230446, 11.186301], [0.719492, 5.948337, 10.177945], [-2.836166, 3.61564, 10.183004], [2.889212, 5.301609, 9.074905], [-0.700698, 2.963205, 9.066715], [-3.532666, 4.646231, 8.076369], [1.408039, 6.974544, 8.074487], [-1.433477, 4.070405, 6.910466], [-0.660088, 1.724214, 6.918681], [1.41468, 7.058787, 5.744591], [0.743601, 4.708172, 5.785566]]}, "relaxed_by_dft_angstrom": {"symbols": ["Co", "Co", "Co", "Co", "Co", "Co", "Co", "Co", "Co", "Co", "Co", "Co", "Co", "Co", "Co", "Co", "Co", "Co", "Co", "Co", "Co", "Co", "Co", "Co", "Co", "Co", "Co", "Co", "Co", "Co", "Co", "Co", "Co", "Co", "Co", "Co", "Co", "Co", "Co", "Co", "Co", "Co", "Co", "Co", "Co", "Co", "Co", "Co", "Co", "Co", "Co", "Co", "Co", "Co", "Co", "Co", "Co", "Co", "Co", "Co", "Co", "Co", "Co", "Co", "Co", "Co", "Co", "Co", "Co", "Co", "Co", "Co", "Co", "Co", "Co", "Li", "Co", "Co", "Co", "Co"], "cell": [[4.280244, 4.716176, 0.0], [-4.280244, 4.716176, 0.0], [0.0, 0.786029, 21.322806]], "positions": [[0.736277, 2.534067, 16.569021], [1.421042, 4.89153, 16.568964], [-1.426549, 6.606575, 17.664316], [-0.696824, 8.964763, 17.664267], [-3.560914, 5.975454, 18.6959], [1.437024, 3.61765, 18.696382], [2.861908, 5.327858, 19.764464], [-0.705799, 7.685895, 19.764498], [0.724713, 4.67585, 20.805256], [-2.848874, 7.033544, 20.803787], [2.864548, 3.244424, 0.5438], [-0.709152, 5.601308, 0.542682], [0.72255, 2.594096, 1.585802], [-2.84808, 4.950821, 1.582239], [-1.420942, 6.659019, 2.650665], [3.574436, 4.302024, 2.651111], [0.713974, 1.313174, 3.687502], [1.437635, 3.670465, 3.687934], [-1.406372, 5.38943, 4.785826], [-0.726857, 7.741908, 4.765359], [3.567452, 5.583761, 15.585452], [-1.409503, 7.943004, 15.584705], [0.698928, 3.797635, 14.429213], [-2.822815, 6.156064, 14.431077], [-1.40748, 7.910618, 13.271845], [-0.715467, 5.561791, 13.269303], [0.735993, 2.509632, 12.296619], [1.424911, 4.879122, 12.287826], [-1.42251, 6.58075, 11.185636], [-0.688745, 8.950555, 11.192831], [0.734592, 1.236693, 10.183868], [1.450223, 3.597465, 10.193034], [-1.382135, 5.307136, 9.056467], [-0.72192, 7.690441, 9.073203], [0.761467, 4.599901, 8.08364], [1.437037, 2.264598, 8.10076], [2.8592, 4.088472, 6.919115], [-0.719751, 6.44222, 6.905776], [1.413429, 2.353217, 5.776854], [-3.538713, 4.689093, 5.760702], [0.736224, 7.249758, 16.569786], [-2.858682, 4.89135, 16.569346], [2.85364, 6.606426, 17.664392], [-0.69696, 4.248163, 17.663397], [0.719056, 5.975187, 18.696135], [1.43721, 8.333502, 18.696203], [-1.417978, 5.327907, 19.764178], [-0.705714, 2.969861, 19.764356], [0.724833, 9.391681, 20.803255], [1.431369, 7.03293, 20.804021], [-1.41619, 3.243407, 0.543258], [-0.709103, 0.88528, 0.541702], [0.721276, 7.309214, 1.582907], [1.433439, 4.951941, 1.584882], [-1.418519, 1.944025, 2.650882], [-0.705488, 4.299587, 2.648595], [0.719216, 6.035774, 3.685529], [-2.838355, 3.67266, 3.680137], [2.875633, 5.386919, 4.784437], [-0.716754, 3.027156, 4.768972], [-0.713423, 5.584631, 15.586085], [-1.408512, 3.22529, 15.583925], [0.701, 8.510876, 14.431011], [1.459283, 6.154629, 14.429788], [-1.402484, 3.196514, 13.267335], [3.566608, 5.554977, 13.269823], [0.740028, 7.229383, 12.30247], [-2.849257, 4.873963, 12.299095], [2.854205, 6.577063, 11.180216], [-0.694473, 4.233062, 11.184144], [0.7151, 5.948323, 10.186774], [-2.841085, 3.60616, 10.172394], [2.896578, 5.291418, 9.084293], [-0.690325, 2.954356, 9.062893], [-3.542581, 4.641084, 8.079655], [1.430521, 6.976501, 8.079555], [-1.42247, 4.069191, 6.90808], [-0.667849, 1.727481, 6.909625], [1.392289, 7.059553, 5.746394], [0.733793, 4.713057, 5.767414]]}}, {"cell": "(11-22) twin boundary with one Li", "site": "in place of one Co, 0.0 Å from site 3, with like sites only 2.48 Å apart, 12 neighbours at 2.50–2.58 Å and the next at 3.40", "energy_from_the_grain_eV": -0.094, "dft_version": "0.2.0", "k_mesh": [5, 5, 2], "energy_eV": -405592.4449676376, "stress_GPa": [[0.9062, -0.1087, -0.0062], [-0.1087, 0.3396, 0.0188], [-0.0062, 0.0188, -0.4926]], "total_site_moment_bohr_magnetons": 150.44, "start_made_by": "relaxation in the learned potential PET-OMat", "start_angstrom": {"symbols": ["Co", "Co", "Co", "Co", "Co", "Co", "Co", "Co", "Co", "Co", "Co", "Co", "Co", "Co", "Co", "Co", "Co", "Co", "Co", "Co", "Co", "Co", "Co", "Co", "Co", "Co", "Co", "Co", "Co", "Co", "Co", "Co", "Co", "Co", "Co", "Co", "Co", "Co", "Co", "Co", "Co", "Co", "Co", "Co", "Co", "Co", "Co", "Co", "Co", "Co", "Co", "Co", "Co", "Co", "Co", "Co", "Co", "Co", "Co", "Co", "Co", "Co", "Co", "Li", "Co", "Co", "Co", "Co", "Co", "Co", "Co", "Co", "Co", "Co", "Co", "Co", "Co", "Co", "Co", "Co"], "cell": [[4.280244, 4.716176, 0.0], [-4.280244, 4.716176, 0.0], [0.0, 0.786029, 21.322806]], "positions": [[0.741648, 2.53312, 16.572429], [1.424769, 4.87778, 16.591457], [-1.424412, 6.600667, 17.66683], [-0.694486, 8.954464, 17.672095], [-3.558841, 5.965218, 18.696199], [1.435992, 3.607324, 18.697334], [2.863408, 5.319238, 19.764429], [-0.708036, 7.67397, 19.766083], [0.725445, 4.66094, 20.808031], [-2.850626, 7.018633, 20.809439], [2.865233, 3.223978, 0.546787], [-0.709802, 5.582034, 0.547382], [0.722303, 2.56991, 1.590023], [-2.847319, 4.928251, 1.588472], [-1.419098, 6.638233, 2.657986], [3.574421, 4.280524, 2.657082], [0.714231, 1.284055, 3.689297], [1.441788, 3.642844, 3.688336], [-1.405881, 5.354966, 4.784489], [-0.718464, 7.713753, 4.783553], [3.606191, 5.56431, 15.586683], [-1.399439, 7.941675, 15.578495], [0.687277, 3.770659, 14.425991], [-2.807555, 6.172836, 14.42523], [-1.398945, 7.962464, 13.269553], [-0.7144, 5.582024, 13.263136], [0.742552, 2.546598, 12.283908], [1.425956, 4.890011, 12.264439], [-1.426849, 6.619913, 11.178269], [-0.6907, 8.972748, 11.172307], [0.712154, 1.282629, 10.169208], [1.445685, 3.64032, 10.166594], [-1.405428, 5.356136, 9.059936], [-0.719227, 7.713555, 9.060147], [0.731286, 4.663388, 8.082413], [1.424088, 2.305697, 8.080779], [2.83888, 4.073589, 6.925115], [-0.68283, 6.43131, 6.923598], [1.424922, 2.310767, 5.771003], [-3.548857, 4.667719, 5.772481], [0.729773, 7.260068, 16.589215], [-2.850507, 4.892588, 16.570794], [2.852605, 6.593493, 17.650746], [-0.695742, 4.237189, 17.668617], [0.719996, 5.964561, 18.701271], [1.437446, 8.320551, 18.698817], [-1.417586, 5.31667, 19.766102], [-0.707575, 2.956616, 19.761938], [0.724815, 9.377996, 20.807386], [1.430199, 7.020282, 20.809217], [-1.414461, 3.22333, 0.546311], [-0.71008, 0.866199, 0.54679], [0.722451, 7.28633, 1.589616], [1.433043, 4.928024, 1.589182], [-1.419181, 1.921878, 2.658024], [-0.706051, 4.280353, 2.657263], [0.713828, 6.000203, 3.688436], [-2.838743, 3.643229, 3.688115], [2.875085, 5.354576, 4.784209], [-0.71819, 2.998, 4.783451], [-0.716786, 5.560486, 15.582893], [-1.406891, 3.221793, 15.582219], [0.716205, 8.538751, 14.425759], [1.472372, 6.128684, 14.42523], [-1.407462, 3.244521, 13.2659], [3.607631, 5.585725, 13.258781], [0.730456, 7.273104, 12.267637], [-2.849745, 4.905163, 12.285316], [2.849813, 6.613085, 11.195908], [-0.69227, 4.256025, 11.176202], [0.71172, 5.998041, 10.162819], [-2.8326, 3.637633, 10.164775], [2.874848, 5.359186, 9.062149], [-0.719103, 2.995791, 9.064095], [-3.549733, 4.666193, 8.083612], [1.423665, 7.02385, 8.079091], [-1.440992, 4.073062, 6.925618], [-0.683334, 1.715226, 6.924336], [1.425797, 7.026467, 5.768791], [0.731294, 4.669099, 5.771363]]}, "relaxed_by_dft_angstrom": {"symbols": ["Co", "Co", "Co", "Co", "Co", "Co", "Co", "Co", "Co", "Co", "Co", "Co", "Co", "Co", "Co", "Co", "Co", "Co", "Co", "Co", "Co", "Co", "Co", "Co", "Co", "Co", "Co", "Co", "Co", "Co", "Co", "Co", "Co", "Co", "Co", "Co", "Co", "Co", "Co", "Co", "Co", "Co", "Co", "Co", "Co", "Co", "Co", "Co", "Co", "Co", "Co", "Co", "Co", "Co", "Co", "Co", "Co", "Co", "Co", "Co", "Co", "Co", "Co", "Li", "Co", "Co", "Co", "Co", "Co", "Co", "Co", "Co", "Co", "Co", "Co", "Co", "Co", "Co", "Co", "Co"], "cell": [[4.280244, 4.716176, 0.0], [-4.280244, 4.716176, 0.0], [0.0, 0.786029, 21.322806]], "positions": [[0.738822, 2.527372, 16.581975], [1.430692, 4.869362, 16.609971], [-1.425745, 6.594789, 17.674637], [-0.69328, 8.942008, 17.68749], [-3.562878, 5.958582, 18.700018], [1.438998, 3.594109, 18.7101], [2.86205, 5.315564, 19.772136], [-0.708478, 7.668919, 19.77616], [0.724476, 4.660213, 20.814123], [-2.850875, 7.015788, 20.815042], [2.862697, 3.226072, 0.551369], [-0.710186, 5.583354, 0.552824], [0.720315, 2.573111, 1.591207], [-2.847669, 4.930647, 1.590144], [-1.422526, 6.640928, 2.657934], [3.575446, 4.282856, 2.657127], [0.711359, 1.293708, 3.688567], [1.44146, 3.652256, 3.688391], [-1.407263, 5.364183, 4.782527], [-0.720174, 7.722892, 4.783286], [3.617842, 5.546342, 15.587537], [-1.39698, 7.93207, 15.584384], [0.69319, 3.745109, 14.429296], [-2.778797, 6.152986, 14.428475], [-1.402115, 7.981923, 13.265924], [-0.696141, 5.581341, 13.251365], [0.740218, 2.553929, 12.276411], [1.429482, 4.896844, 12.247402], [-1.429665, 6.623109, 11.171564], [-0.689983, 8.969595, 11.157772], [0.706718, 1.284057, 10.166142], [1.448488, 3.635674, 10.153982], [-1.405687, 5.357009, 9.0506], [-0.723578, 7.713337, 9.047968], [0.730735, 4.658793, 8.077134], [1.421824, 2.295246, 8.07592], [2.836292, 4.084283, 6.919135], [-0.683874, 6.441702, 6.917328], [1.423111, 2.320936, 5.76367], [-3.549644, 4.678249, 5.769059], [0.72329, 7.256305, 16.604615], [-2.853661, 4.894455, 16.58857], [2.852974, 6.593722, 17.662551], [-0.699513, 4.227174, 17.679662], [0.717399, 5.953786, 18.712268], [1.438555, 8.308454, 18.701628], [-1.41886, 5.313017, 19.77342], [-0.705618, 2.953151, 19.773173], [0.722806, 9.376519, 20.810942], [1.429875, 7.016476, 20.814177], [-1.41653, 3.225683, 0.550387], [-0.71006, 0.866879, 0.55184], [0.720207, 7.29069, 1.590074], [1.432552, 4.931743, 1.590107], [-1.423036, 1.925171, 2.657715], [-0.704784, 4.282295, 2.657001], [0.711488, 6.010199, 3.688404], [-2.839542, 3.652873, 3.688925], [2.874211, 5.363915, 4.78297], [-0.721035, 3.006663, 4.783115], [-0.698319, 5.534445, 15.595634], [-1.418326, 3.207671, 15.580725], [0.732309, 8.52227, 14.4276], [1.475177, 6.133798, 14.426684], [-1.417372, 3.253717, 13.267007], [3.620927, 5.590156, 13.260818], [0.722855, 7.285028, 12.25314], [-2.852521, 4.920825, 12.269001], [2.84833, 6.621741, 11.184396], [-0.69481, 4.254179, 11.164889], [0.707796, 5.995505, 10.15324], [-2.831013, 3.635258, 10.16149], [2.873766, 5.360576, 9.053547], [-0.718226, 2.997403, 9.050121], [-3.553108, 4.659716, 8.083377], [1.421883, 7.017412, 8.077985], [-1.443577, 4.084387, 6.920104], [-0.685168, 1.725914, 6.919001], [1.423715, 7.035496, 5.764649], [0.729328, 4.678356, 5.763962]]}}, {"cell": "(11-22) twin boundary with one Li", "site": "in place of one Co, 0.0 Å from site 4, with like sites only 2.45 Å apart, 12 neighbours at 2.46–2.54 Å and the next at 3.39", "energy_from_the_grain_eV": 0.023, "dft_version": "0.2.0", "k_mesh": [5, 5, 2], "energy_eV": -405592.3307391028, "stress_GPa": [[1.1748, 0.0617, 0.0687], [0.0617, 0.2951, -0.1602], [0.0687, -0.1602, -0.0979]], "total_site_moment_bohr_magnetons": 150.58, "start_made_by": "relaxation in the learned potential PET-OMat", "start_angstrom": {"symbols": ["Co", "Co", "Co", "Co", "Co", "Co", "Co", "Co", "Co", "Co", "Co", "Co", "Co", "Co", "Co", "Co", "Co", "Co", "Co", "Co", "Co", "Co", "Co", "Co", "Co", "Co", "Co", "Co", "Co", "Co", "Co", "Li", "Co", "Co", "Co", "Co", "Co", "Co", "Co", "Co", "Co", "Co", "Co", "Co", "Co", "Co", "Co", "Co", "Co", "Co", "Co", "Co", "Co", "Co", "Co", "Co", "Co", "Co", "Co", "Co", "Co", "Co", "Co", "Co", "Co", "Co", "Co", "Co", "Co", "Co", "Co", "Co", "Co", "Co", "Co", "Co", "Co", "Co", "Co", "Co"], "cell": [[4.280244, 4.716176, 0.0], [-4.280244, 4.716176, 0.0], [0.0, 0.786029, 21.322806]], "positions": [[0.734233, 2.527971, 16.568045], [1.423262, 4.883856, 16.567739], [-1.426768, 6.596614, 17.662936], [-0.700191, 8.952279, 17.660411], [-3.55935, 5.957472, 18.694586], [1.434046, 3.60044, 18.694848], [2.86345, 5.309779, 19.762933], [-0.706783, 7.668884, 19.762617], [0.726383, 4.656268, 20.806604], [-2.849316, 7.014641, 20.805611], [2.866937, 3.218419, 0.545996], [-0.708523, 5.577269, 0.544947], [0.724505, 2.564249, 1.588928], [-2.845602, 4.923389, 1.587907], [-1.416349, 6.632733, 2.656901], [3.577, 4.27527, 2.656568], [0.717711, 1.278988, 3.690572], [1.444641, 3.637059, 3.688763], [-1.402882, 5.348884, 4.78362], [-0.717466, 7.708122, 4.783542], [3.564387, 5.569886, 15.582154], [-1.408837, 7.923652, 15.569026], [0.69722, 3.814386, 14.43058], [-2.82469, 6.170197, 14.426118], [-1.421256, 7.958423, 13.243362], [-0.715017, 5.599106, 13.276595], [0.727563, 2.528643, 12.308811], [1.413973, 4.922085, 12.308287], [-1.421087, 6.607947, 11.191407], [-0.666975, 8.98706, 11.181587], [0.722632, 1.273173, 10.173988], [1.451613, 3.650607, 10.185975], [-1.391577, 5.368844, 9.067963], [-0.695715, 7.720654, 9.058694], [0.738523, 4.671919, 8.076851], [1.426383, 2.324919, 8.078073], [2.844845, 4.075753, 6.932796], [-0.676022, 6.429979, 6.919884], [1.430024, 2.300438, 5.77689], [-3.549484, 4.657469, 5.770312], [0.732838, 7.244042, 16.5695], [-2.859548, 4.884781, 16.567064], [2.854284, 6.595757, 17.664191], [-0.699315, 4.237595, 17.664151], [0.720911, 5.958155, 18.694719], [1.433994, 8.316971, 18.694207], [-1.416991, 5.310429, 19.763602], [-0.706783, 2.952613, 19.763319], [0.726203, 9.37236, 20.806373], [1.431152, 7.014553, 20.805344], [-1.413404, 3.218515, 0.546075], [-0.708774, 0.860972, 0.545127], [0.724731, 7.280276, 1.588276], [1.434931, 4.922742, 1.588153], [-1.416085, 1.916078, 2.657381], [-0.703356, 4.27513, 2.655879], [0.716562, 5.994451, 3.688621], [-2.835802, 3.636788, 3.686791], [2.878394, 5.349355, 4.783962], [-0.71368, 2.994598, 4.781948], [-0.715006, 5.567559, 15.58516], [-1.411343, 3.211036, 15.580462], [0.692796, 8.526983, 14.425251], [1.457401, 6.169846, 14.427218], [-1.4099, 3.232029, 13.269237], [3.564266, 5.59184, 13.271718], [0.737811, 7.26227, 12.287771], [-2.853221, 4.89558, 12.292322], [2.862796, 6.616329, 11.172903], [-0.702223, 4.273635, 11.197005], [0.71844, 6.023751, 10.16296], [-2.825998, 3.64597, 10.16773], [2.886494, 5.3787, 9.045002], [-0.723288, 3.00113, 9.049039], [-3.537311, 4.685641, 8.08218], [1.426945, 7.044527, 8.079022], [-1.439119, 4.079447, 6.921395], [-0.679048, 1.716299, 6.919643], [1.430748, 7.021408, 5.767445], [0.736107, 4.664412, 5.773445]]}, "relaxed_by_dft_angstrom": {"symbols": ["Co", "Co", "Co", "Co", "Co", "Co", "Co", "Co", "Co", "Co", "Co", "Co", "Co", "Co", "Co", "Co", "Co", "Co", "Co", "Co", "Co", "Co", "Co", "Co", "Co", "Co", "Co", "Co", "Co", "Co", "Co", "Li", "Co", "Co", "Co", "Co", "Co", "Co", "Co", "Co", "Co", "Co", "Co", "Co", "Co", "Co", "Co", "Co", "Co", "Co", "Co", "Co", "Co", "Co", "Co", "Co", "Co", "Co", "Co", "Co", "Co", "Co", "Co", "Co", "Co", "Co", "Co", "Co", "Co", "Co", "Co", "Co", "Co", "Co", "Co", "Co", "Co", "Co", "Co", "Co"], "cell": [[4.280244, 4.716176, 0.0], [-4.280244, 4.716176, 0.0], [0.0, 0.786029, 21.322806]], "positions": [[0.734328, 2.52124, 16.567217], [1.419641, 4.877529, 16.571202], [-1.429612, 6.589288, 17.66421], [-0.700975, 8.944762, 17.660474], [-3.562326, 5.956656, 18.696951], [1.434842, 3.599546, 18.697146], [2.86238, 5.307324, 19.764584], [-0.706309, 7.666622, 19.763867], [0.725553, 4.654488, 20.805784], [-2.848666, 7.012579, 20.804396], [2.8666, 3.220453, 0.544967], [-0.70785, 5.579411, 0.545034], [0.724068, 2.566808, 1.585288], [-2.844912, 4.926343, 1.585243], [-1.417354, 6.634994, 2.653931], [3.580329, 4.276252, 2.652434], [0.718649, 1.284977, 3.688636], [1.446967, 3.643464, 3.68153], [-1.399631, 5.35725, 4.781569], [-0.71347, 7.712685, 4.781716], [3.563076, 5.566044, 15.583832], [-1.410552, 7.92154, 15.571816], [0.693082, 3.806833, 14.440251], [-2.826698, 6.165059, 14.42247], [-1.420503, 7.969964, 13.247724], [-0.720017, 5.617702, 13.277531], [0.729539, 2.545973, 12.296958], [1.403338, 4.921175, 12.310127], [-1.415383, 6.614578, 11.189201], [-0.663337, 8.991303, 11.171404], [0.729516, 1.280206, 10.174603], [1.453676, 3.647833, 10.183726], [-1.388189, 5.358662, 9.061525], [-0.706391, 7.713005, 9.062756], [0.734824, 4.673924, 8.072181], [1.420801, 2.309812, 8.072194], [2.845252, 4.076544, 6.924654], [-0.683561, 6.436621, 6.919908], [1.430935, 2.311587, 5.761933], [-3.54035, 4.663189, 5.77422], [0.730691, 7.234916, 16.56994], [-2.862305, 4.879049, 16.567375], [2.852684, 6.588791, 17.665579], [-0.699142, 4.229722, 17.666197], [0.718641, 5.957836, 18.697798], [1.434957, 8.316172, 18.695361], [-1.417984, 5.308205, 19.765506], [-0.706861, 2.950173, 19.765746], [0.725929, 9.37065, 20.80612], [1.431483, 7.012769, 20.804578], [-1.413793, 3.220669, 0.545987], [-0.707919, 0.862947, 0.544441], [0.725073, 7.28305, 1.586064], [1.436237, 4.925976, 1.583762], [-1.417488, 1.917666, 2.655831], [-0.701394, 4.276465, 2.652344], [0.717688, 6.000113, 3.68647], [-2.835034, 3.644445, 3.686496], [2.882582, 5.350875, 4.781703], [-0.712997, 2.999981, 4.778728], [-0.717075, 5.561486, 15.591056], [-1.414024, 3.206033, 15.589199], [0.690221, 8.514105, 14.432371], [1.459913, 6.165086, 14.434437], [-1.410869, 3.240734, 13.274948], [3.568521, 5.605421, 13.265575], [0.745561, 7.266713, 12.298063], [-2.857575, 4.889907, 12.316673], [2.86492, 6.612959, 11.177794], [-0.697699, 4.28464, 11.197168], [0.727719, 6.014479, 10.17299], [-2.824073, 3.649782, 10.173862], [2.87964, 5.364235, 9.037408], [-0.716251, 2.987283, 9.05083], [-3.539408, 4.679069, 8.092568], [1.413448, 7.05598, 8.074001], [-1.434752, 4.07623, 6.920002], [-0.681679, 1.721546, 6.917162], [1.435368, 7.017942, 5.760179], [0.738785, 4.663951, 5.767514]]}}, {"cell": "clean (10-13) twin boundary", "dft_version": "0.2.0", "k_mesh": [5, 4, 2], "energy_eV": -492624.10364061885, "stress_GPa": [[1.2645, -0.041, 0.0491], [-0.041, -0.2056, 0.6245], [0.0491, 0.6245, -1.3736]], "total_site_moment_bohr_magnetons": 182.85, "start_made_by": "relaxation in the learned potential PET-OMat", "start_angstrom": {"symbols": ["Co", "Co", "Co", "Co", "Co", "Co", "Co", "Co", "Co", "Co", "Co", "Co", "Co", "Co", "Co", "Co", "Co", "Co", "Co", "Co", "Co", "Co", "Co", "Co", "Co", "Co", "Co", "Co", "Co", "Co", "Co", "Co", "Co", "Co", "Co", "Co", "Co", "Co", "Co", "Co", "Co", "Co", "Co", "Co", "Co", "Co", "Co", "Co", "Co", "Co", "Co", "Co", "Co", "Co", "Co", "Co", "Co", "Co", "Co", "Co", "Co", "Co", "Co", "Co", "Co", "Co", "Co", "Co", "Co", "Co", "Co", "Co", "Co", "Co", "Co", "Co", "Co", "Co", "Co", "Co", "Co", "Co", "Co", "Co", "Co", "Co", "Co", "Co", "Co", "Co", "Co", "Co", "Co", "Co", "Co", "Co"], "cell": [[7.4136, -0.0, -0.0], [-1.2356, 7.573413, -0.0], [-1.215007, 3.408036, 18.323157]], "positions": [[-0.071308, 6.622977, 14.481164], [2.400143, 10.134631, 14.23582], [1.165683, 8.470798, 15.61734], [-0.070311, 4.372035, 15.399248], [2.402095, 10.296046, 16.721732], [1.16606, 6.199172, 16.549107], [-0.068477, 4.54036, 17.865821], [-0.068237, 8.03134, 17.679883], [2.383431, 2.960263, 0.669732], [2.383671, 6.451243, 0.483794], [1.149134, 4.792431, 1.800508], [-0.086902, 0.695556, 1.627882], [2.385504, 6.619567, 2.950367], [1.149511, 2.520805, 2.732275], [-0.084949, 0.856972, 4.113794], [2.386501, 4.368625, 3.86845], [3.635179, 8.303129, 13.210129], [1.162331, 4.779273, 13.293184], [-0.075213, 2.949952, 12.064503], [-0.074289, 6.498415, 12.054003], [1.15883, 4.775444, 10.830948], [1.159183, 8.288173, 10.879035], [2.392717, 6.615387, 9.615849], [1.15929, 2.550564, 9.904503], [1.155904, 8.441039, 8.445111], [-0.077523, 4.376215, 8.733765], [1.156011, 2.70343, 7.470579], [1.156364, 6.216159, 7.518666], [2.389483, 4.493188, 6.295611], [2.390407, 8.041651, 6.285111], [1.152863, 6.21233, 5.05643], [1.151215, 2.688474, 5.139485], [2.399892, 6.622977, 14.481164], [4.871343, 10.134631, 14.23582], [3.636883, 8.470798, 15.61734], [2.400889, 4.372035, 15.399248], [4.873295, 10.296046, 16.721732], [3.63726, 6.199172, 16.549107], [2.402723, 4.54036, 17.865821], [2.402963, 8.03134, 17.679883], [4.854631, 2.960263, 0.669732], [4.854871, 6.451243, 0.483794], [3.620334, 4.792431, 1.800508], [2.384298, 0.695556, 1.627882], [4.856704, 6.619567, 2.950367], [3.620711, 2.520805, 2.732275], [2.386251, 0.856972, 4.113794], [4.857701, 4.368625, 3.86845], [-1.307221, 8.303129, 13.210129], [3.633531, 4.779273, 13.293184], [2.395987, 2.949952, 12.064503], [2.396911, 6.498415, 12.054003], [3.63003, 4.775444, 10.830948], [3.630383, 8.288173, 10.879035], [4.863917, 6.615387, 9.615849], [3.63049, 2.550564, 9.904503], [3.627104, 8.441039, 8.445111], [2.393677, 4.376215, 8.733765], [3.627211, 2.70343, 7.470579], [3.627564, 6.216159, 7.518666], [4.860683, 4.493188, 6.295611], [4.861607, 8.041651, 6.285111], [3.624063, 6.21233, 5.05643], [3.622415, 2.688474, 5.139485], [4.871092, 6.622977, 14.481164], [-0.071057, 10.134631, 14.23582], [-1.305517, 8.470798, 15.61734], [4.872089, 4.372035, 15.399248], [-0.069105, 10.296046, 16.721732], [-1.30514, 6.199172, 16.549107], [4.873923, 4.54036, 17.865821], [4.874163, 8.03134, 17.679883], [-0.087769, 2.960263, 0.669732], [-0.087529, 6.451243, 0.483794], [6.091534, 4.792431, 1.800508], [4.855498, 0.695556, 1.627882], [-0.085696, 6.619567, 2.950367], [6.091911, 2.520805, 2.732275], [4.857451, 0.856972, 4.113794], [-0.084699, 4.368625, 3.86845], [1.163979, 8.303129, 13.210129], [6.104731, 4.779273, 13.293184], [4.867187, 2.949952, 12.064503], [4.868111, 6.498415, 12.054003], [6.10123, 4.775444, 10.830948], [-1.312017, 8.288173, 10.879035], [-0.078483, 6.615387, 9.615849], [6.10169, 2.550564, 9.904503], [-1.315296, 8.441039, 8.445111], [4.864877, 4.376215, 8.733765], [6.098411, 2.70343, 7.470579], [6.098764, 6.216159, 7.518666], [-0.081717, 4.493188, 6.295611], [-0.080793, 8.041651, 6.285111], [6.095263, 6.21233, 5.05643], [6.093615, 2.688474, 5.139485]]}, "relaxed_by_dft_angstrom": {"symbols": ["Co", "Co", "Co", "Co", "Co", "Co", "Co", "Co", "Co", "Co", "Co", "Co", "Co", "Co", "Co", "Co", "Co", "Co", "Co", "Co", "Co", "Co", "Co", "Co", "Co", "Co", "Co", "Co", "Co", "Co", "Co", "Co", "Co", "Co", "Co", "Co", "Co", "Co", "Co", "Co", "Co", "Co", "Co", "Co", "Co", "Co", "Co", "Co", "Co", "Co", "Co", "Co", "Co", "Co", "Co", "Co", "Co", "Co", "Co", "Co", "Co", "Co", "Co", "Co", "Co", "Co", "Co", "Co", "Co", "Co", "Co", "Co", "Co", "Co", "Co", "Co", "Co", "Co", "Co", "Co", "Co", "Co", "Co", "Co", "Co", "Co", "Co", "Co", "Co", "Co", "Co", "Co", "Co", "Co", "Co", "Co"], "cell": [[7.4136, 0.0, 0.0], [-1.2356, 7.573413, 0.0], [-1.215007, 3.408036, 18.323157]], "positions": [[-0.06932, 6.64885, 14.47396], [2.400984, 10.188951, 14.239893], [1.166637, 8.493924, 15.610114], [-0.069882, 4.396785, 15.414468], [2.402877, 10.306472, 16.720107], [1.166482, 6.215333, 16.553379], [-0.067511, 4.54457, 17.866509], [-0.068581, 8.035026, 17.674411], [2.383775, 2.956576, 0.675203], [2.382705, 6.447033, 0.483105], [1.148712, 4.776269, 1.796236], [-0.087683, 0.68513, 1.629508], [2.385076, 6.594818, 2.935146], [1.148557, 2.497679, 2.739501], [-0.08579, 0.802652, 4.109722], [2.384514, 4.342753, 3.875654], [3.637808, 8.35349, 13.205769], [1.164238, 4.825351, 13.292336], [-0.073833, 2.960245, 12.063854], [-0.073758, 6.544958, 12.053278], [1.159217, 4.806254, 10.841246], [1.15712, 8.32475, 10.874947], [2.392562, 6.612077, 9.636264], [1.158405, 2.586865, 9.895426], [1.156789, 8.404738, 8.454189], [-0.077368, 4.379525, 8.713351], [1.158074, 2.666853, 7.474667], [1.155977, 6.185349, 7.508368], [2.388952, 4.446644, 6.296336], [2.389027, 8.031358, 6.285761], [1.150956, 6.166251, 5.057279], [1.148586, 2.638112, 5.143846], [2.40188, 6.64885, 14.47396], [4.872184, 10.188951, 14.239893], [3.637837, 8.493924, 15.610114], [2.401318, 4.396785, 15.414468], [4.874077, 10.306472, 16.720107], [3.637682, 6.215333, 16.553379], [2.403689, 4.54457, 17.866509], [2.402619, 8.035026, 17.674411], [4.854975, 2.956576, 0.675203], [4.853905, 6.447033, 0.483105], [3.619912, 4.776269, 1.796236], [2.383517, 0.68513, 1.629508], [4.856276, 6.594818, 2.935146], [3.619757, 2.497679, 2.739501], [2.38541, 0.802652, 4.109722], [4.855714, 4.342753, 3.875654], [-1.304592, 8.35349, 13.205769], [3.635438, 4.825351, 13.292336], [2.397367, 2.960245, 12.063854], [2.397442, 6.544958, 12.053278], [3.630417, 4.806254, 10.841246], [3.62832, 8.32475, 10.874947], [4.863762, 6.612077, 9.636264], [3.629605, 2.586865, 9.895426], [3.627989, 8.404738, 8.454189], [2.393832, 4.379525, 8.713351], [3.629274, 2.666853, 7.474667], [3.627177, 6.185349, 7.508368], [4.860152, 4.446644, 6.296336], [4.860227, 8.031358, 6.285761], [3.622156, 6.166251, 5.057279], [3.619786, 2.638112, 5.143846], [4.87308, 6.64885, 14.47396], [-0.070216, 10.188951, 14.239893], [-1.304563, 8.493924, 15.610114], [4.872518, 4.396785, 15.414468], [-0.068323, 10.306472, 16.720107], [-1.304718, 6.215333, 16.553379], [4.874889, 4.54457, 17.866509], [4.873819, 8.035026, 17.674411], [-0.087425, 2.956576, 0.675203], [-0.088495, 6.447033, 0.483105], [6.091112, 4.776269, 1.796236], [4.854717, 0.68513, 1.629508], [-0.086124, 6.594818, 2.935146], [6.090957, 2.497679, 2.739501], [4.85661, 0.802652, 4.109722], [-0.086686, 4.342753, 3.875654], [1.166608, 8.35349, 13.205769], [6.106638, 4.825351, 13.292336], [4.868567, 2.960245, 12.063854], [4.868642, 6.544958, 12.053278], [6.101617, 4.806254, 10.841246], [-1.31408, 8.32475, 10.874947], [-0.078638, 6.612077, 9.636264], [6.100805, 2.586865, 9.895426], [-1.314411, 8.404738, 8.454189], [4.865032, 4.379525, 8.713351], [6.100474, 2.666853, 7.474667], [6.098377, 6.185349, 7.508368], [-0.082248, 4.446644, 6.296336], [-0.082173, 8.031358, 6.285761], [6.093356, 6.166251, 5.057279], [6.090986, 2.638112, 5.143846]]}}, {"cell": "(10-13) twin boundary with one Li", "site": "in place of one Co, 0.0 Å from site 4, with like sites only 2.47 Å apart, 12 neighbours at 2.50–2.56 Å and the next at 3.48", "energy_from_the_grain_eV": -0.196, "dft_version": "0.2.0", "k_mesh": [5, 4, 2], "energy_eV": -487697.1037644488, "stress_GPa": [[1.0014, -0.041, 0.0009], [-0.041, -0.2901, 0.6412], [0.0009, 0.6412, -2.2113]], "total_site_moment_bohr_magnetons": 180.81, "start_made_by": "relaxation in the learned potential PET-OMat", "start_angstrom": {"symbols": ["Co", "Co", "Co", "Co", "Co", "Co", "Co", "Co", "Co", "Co", "Co", "Co", "Co", "Co", "Co", "Co", "Co", "Co", "Co", "Co", "Co", "Co", "Co", "Co", "Co", "Co", "Co", "Co", "Co", "Li", "Co", "Co", "Co", "Co", "Co", "Co", "Co", "Co", "Co", "Co", "Co", "Co", "Co", "Co", "Co", "Co", "Co", "Co", "Co", "Co", "Co", "Co", "Co", "Co", "Co", "Co", "Co", "Co", "Co", "Co", "Co", "Co", "Co", "Co", "Co", "Co", "Co", "Co", "Co", "Co", "Co", "Co", "Co", "Co", "Co", "Co", "Co", "Co", "Co", "Co", "Co", "Co", "Co", "Co", "Co", "Co", "Co", "Co", "Co", "Co", "Co", "Co", "Co", "Co", "Co", "Co"], "cell": [[7.4136, 0.0, 0.0], [-1.2356, 7.573413, 0.0], [-1.215007, 3.408036, 18.323157]], "positions": [[-0.065131, 6.653575, 14.48053], [2.404595, 10.19371, 14.246676], [1.168796, 8.499043, 15.615966], [-0.067098, 4.401357, 15.419597], [2.404288, 10.311586, 16.724045], [1.169363, 6.220177, 16.556883], [-0.06626, 4.548977, 17.868472], [-0.066655, 8.039641, 17.677767], [2.383183, 2.961778, 0.675857], [2.382921, 6.451808, 0.486374], [1.148409, 4.782031, 1.798396], [-0.086883, 0.688835, 1.629777], [2.384393, 6.599157, 2.944354], [1.146503, 2.503115, 2.740697], [-0.086388, 0.799621, 4.104556], [2.380802, 4.34474, 3.876681], [3.644584, 8.358249, 13.215341], [1.167129, 4.830193, 13.299158], [-0.071628, 2.964322, 12.071682], [-0.072147, 6.548297, 12.06293], [1.161472, 4.811711, 10.849118], [1.153848, 8.329031, 10.886883], [2.392399, 6.616937, 9.636579], [1.156581, 2.591105, 9.902159], [1.157101, 8.419473, 8.495401], [-0.073773, 4.379265, 8.716434], [1.17155, 2.658277, 7.474888], [1.138203, 6.179939, 7.52725], [2.383658, 4.476708, 6.301791], [2.389917, 8.053379, 6.29129], [1.131304, 6.159064, 5.047228], [1.153577, 2.628523, 5.151331], [2.406116, 6.653924, 14.479571], [4.875837, 10.193426, 14.245812], [3.639954, 8.498876, 15.615705], [2.403934, 4.401732, 15.419085], [4.875798, 10.311172, 16.723015], [3.640595, 6.219918, 16.557041], [2.405164, 4.550303, 17.867542], [2.404252, 8.039778, 17.677456], [4.856184, 2.96192, 0.675673], [4.855478, 6.450757, 0.482779], [3.618361, 4.784091, 1.796979], [2.38335, 0.688237, 1.627584], [4.858429, 6.597607, 2.929796], [3.620473, 2.507456, 2.73061], [2.380672, 0.814644, 4.079015], [4.854596, 4.349013, 3.879255], [-1.297941, 8.358032, 13.213525], [3.637898, 4.830562, 13.299699], [2.398651, 2.96626, 12.072201], [2.398439, 6.550179, 12.059416], [3.631245, 4.816326, 10.85035], [3.624802, 8.328602, 10.886913], [4.866433, 6.615219, 9.650353], [3.630405, 2.598694, 9.916478], [3.631014, 8.420511, 8.494534], [2.394396, 4.381167, 8.722934], [3.62996, 2.6899, 7.498106], [3.644684, 6.180324, 7.527939], [4.864897, 4.445891, 6.301471], [4.890697, 8.028859, 6.290987], [3.638408, 6.159799, 5.047698], [3.610419, 2.663506, 5.128587], [4.877549, 6.654116, 14.481001], [-0.06675, 10.193883, 14.246282], [-1.30212, 8.499116, 15.615475], [4.87541, 4.401678, 15.418965], [-0.066291, 10.311317, 16.724269], [-1.301551, 6.219964, 16.557356], [4.876856, 4.54924, 17.868053], [4.875652, 8.039084, 17.676972], [-0.086657, 2.961471, 0.676122], [-0.088452, 6.449949, 0.483273], [6.090566, 4.778585, 1.798456], [4.855578, 0.688385, 1.627522], [-0.089918, 6.594971, 2.930377], [6.093065, 2.499247, 2.739655], [4.856952, 0.815239, 4.08035], [-0.087709, 4.342185, 3.88158], [1.172495, 8.358036, 13.216011], [6.109727, 4.829379, 13.299607], [4.870536, 2.966054, 12.072304], [4.871701, 6.54881, 12.063722], [6.103451, 4.809468, 10.848554], [-1.316582, 8.327786, 10.883939], [-0.081304, 6.611882, 9.650261], [6.103366, 2.587725, 9.904146], [-1.311098, 8.401904, 8.467842], [4.868279, 4.385629, 8.720075], [6.096803, 2.656383, 7.478854], [6.100112, 6.178514, 7.517915], [-0.084494, 4.436443, 6.300379], [-0.112283, 8.030363, 6.289341], [6.093334, 6.159313, 5.057408], [6.076317, 2.624546, 5.150011]]}, "relaxed_by_dft_angstrom": {"symbols": ["Co", "Co", "Co", "Co", "Co", "Co", "Co", "Co", "Co", "Co", "Co", "Co", "Co", "Co", "Co", "Co", "Co", "Co", "Co", "Co", "Co", "Co", "Co", "Co", "Co", "Co", "Co", "Co", "Co", "Li", "Co", "Co", "Co", "Co", "Co", "Co", "Co", "Co", "Co", "Co", "Co", "Co", "Co", "Co", "Co", "Co", "Co", "Co", "Co", "Co", "Co", "Co", "Co", "Co", "Co", "Co", "Co", "Co", "Co", "Co", "Co", "Co", "Co", "Co", "Co", "Co", "Co", "Co", "Co", "Co", "Co", "Co", "Co", "Co", "Co", "Co", "Co", "Co", "Co", "Co", "Co", "Co", "Co", "Co", "Co", "Co", "Co", "Co", "Co", "Co", "Co", "Co", "Co", "Co", "Co", "Co"], "cell": [[7.4136, 0.0, 0.0], [-1.2356, 7.573413, 0.0], [-1.215007, 3.408036, 18.323157]], "positions": [[-0.065627, 6.648513, 14.479759], [2.404156, 10.18775, 14.254084], [1.168287, 8.498939, 15.608726], [-0.068143, 4.397389, 15.426651], [2.404355, 10.310793, 16.716818], [1.168795, 6.214264, 16.562743], [-0.065023, 4.549918, 17.862755], [-0.068036, 8.034906, 17.68037], [2.382236, 2.966914, 0.665495], [2.382443, 6.449546, 0.482729], [1.149748, 4.78352, 1.788586], [-0.088113, 0.685079, 1.633479], [2.384178, 6.601383, 2.920716], [1.149609, 2.500813, 2.744576], [-0.087431, 0.817313, 4.078667], [2.382234, 4.343139, 3.881579], [3.642495, 8.347816, 13.221932], [1.166861, 4.817786, 13.294527], [-0.070402, 2.950345, 12.067344], [-0.072288, 6.539031, 12.065186], [1.163335, 4.800248, 10.859951], [1.154315, 8.314689, 10.881496], [2.393885, 6.619467, 9.656057], [1.159702, 2.587787, 9.895606], [1.15719, 8.419845, 8.495676], [-0.074923, 4.381941, 8.718128], [1.171226, 2.677239, 7.477506], [1.130735, 6.196884, 7.519416], [2.37826, 4.495112, 6.300294], [2.388717, 8.024987, 6.289219], [1.122811, 6.172625, 5.048472], [1.147249, 2.651345, 5.14316], [2.405253, 6.646987, 14.479803], [4.876299, 10.187693, 14.25246], [3.639716, 8.499611, 15.607382], [2.403236, 4.396099, 15.4283], [4.876025, 10.311231, 16.718803], [3.638491, 6.214254, 16.562574], [2.404701, 4.550712, 17.864181], [2.404362, 8.030981, 17.684943], [4.856314, 2.965362, 0.665845], [4.854404, 6.448777, 0.485271], [3.618202, 4.783986, 1.789862], [2.383455, 0.679932, 1.643838], [4.860065, 6.592983, 2.920313], [3.619632, 2.51332, 2.726931], [2.381808, 0.817485, 4.081954], [4.856747, 4.342629, 3.880465], [-1.299074, 8.346409, 13.223587], [3.639249, 4.816768, 13.293959], [2.397955, 2.953151, 12.074871], [2.398995, 6.539046, 12.06942], [3.630933, 4.804169, 10.859532], [3.625629, 8.314907, 10.882072], [4.8689, 6.606223, 9.655083], [3.628103, 2.604872, 9.922198], [3.634908, 8.41805, 8.495518], [2.39695, 4.387559, 8.716363], [3.631699, 2.694341, 7.500604], [3.655135, 6.196619, 7.517359], [4.876125, 4.462713, 6.300323], [4.886432, 8.052645, 6.289855], [3.646601, 6.171949, 5.052322], [3.610008, 2.673454, 5.126342], [4.876411, 6.647634, 14.480895], [-0.067341, 10.187548, 14.25209], [-1.302817, 8.498364, 15.60876], [4.874869, 4.396858, 15.427489], [-0.066587, 10.311074, 16.716637], [-1.30229, 6.212595, 16.56696], [4.874721, 4.550714, 17.862004], [4.875919, 8.036052, 17.67844], [-0.087606, 2.963038, 0.67179], [-0.087489, 6.447205, 0.487751], [6.08997, 4.784362, 1.782369], [4.854743, 0.678602, 1.643737], [-0.092126, 6.592839, 2.919306], [6.090193, 2.497883, 2.744964], [4.853204, 0.815904, 4.080354], [-0.091424, 4.341404, 3.874852], [1.173028, 8.348296, 13.220928], [6.111025, 4.818166, 13.295221], [4.874404, 2.95233, 12.076863], [4.871535, 6.541328, 12.067833], [6.103051, 4.801482, 10.862603], [-1.31652, 8.320642, 10.883875], [-0.08231, 6.60481, 9.655698], [6.098562, 2.585179, 9.898315], [-1.307921, 8.419587, 8.491051], [4.870085, 4.38355, 8.717451], [6.105254, 2.666148, 7.48051], [6.099724, 6.209603, 7.50898], [-0.0928, 4.456103, 6.297709], [-0.108192, 8.060249, 6.289899], [6.091204, 6.190553, 5.066558], [6.082181, 2.638626, 5.14435]]}}, {"cell": "(10-13) twin boundary with one Li", "site": "in place of one Co, 0.0 Å from site 1, with like sites only 2.33 Å apart, 11 neighbours at 2.33–2.50 Å and the next at 3.35", "energy_from_the_grain_eV": -0.126, "dft_version": "0.2.0", "k_mesh": [5, 4, 2], "energy_eV": -487697.041516284, "stress_GPa": [[1.4707, -0.0418, 0.0112], [-0.0418, -0.4485, 0.5771], [0.0112, 0.5771, -1.4323]], "total_site_moment_bohr_magnetons": 180.71, "start_made_by": "relaxation in the learned potential PET-OMat", "start_angstrom": {"symbols": ["Co", "Co", "Co", "Co", "Co", "Co", "Co", "Co", "Co", "Co", "Co", "Co", "Co", "Co", "Co", "Co", "Co", "Co", "Co", "Co", "Co", "Co", "Co", "Co", "Co", "Co", "Co", "Co", "Co", "Co", "Co", "Co", "Co", "Co", "Co", "Co", "Co", "Co", "Co", "Co", "Co", "Co", "Co", "Co", "Co", "Co", "Co", "Co", "Co", "Co", "Co", "Co", "Co", "Co", "Co", "Co", "Co", "Co", "Co", "Co", "Co", "Co", "Co", "Li", "Co", "Co", "Co", "Co", "Co", "Co", "Co", "Co", "Co", "Co", "Co", "Co", "Co", "Co", "Co", "Co", "Co", "Co", "Co", "Co", "Co", "Co", "Co", "Co", "Co", "Co", "Co", "Co", "Co", "Co", "Co", "Co"], "cell": [[7.4136, 0.0, 0.0], [-1.2356, 7.573413, 0.0], [-1.215007, 3.408036, 18.323157]], "positions": [[-0.06578, 6.65467, 14.478857], [2.403887, 10.194148, 14.24415], [1.168556, 8.499237, 15.615023], [-0.067712, 4.401893, 15.419088], [2.404905, 10.311181, 16.723948], [1.168976, 6.220229, 16.558732], [-0.066388, 4.549658, 17.870557], [-0.066899, 8.038789, 17.679206], [2.386158, 2.958909, 0.684018], [2.383602, 6.450607, 0.485315], [1.149494, 4.780255, 1.8019], [-0.087579, 0.695571, 1.632649], [2.384073, 6.589369, 2.936677], [1.157168, 2.501533, 2.753655], [-0.086397, 0.798368, 4.105343], [2.384924, 4.349211, 3.873289], [3.642932, 8.358766, 13.211217], [1.166304, 4.831035, 13.297288], [-0.072945, 2.964653, 12.066355], [-0.072436, 6.551609, 12.057207], [1.158567, 4.811623, 10.8475], [1.15354, 8.331084, 10.879614], [2.392884, 6.62189, 9.642231], [1.157582, 2.591884, 9.895195], [1.158134, 8.407727, 8.454332], [-0.077591, 4.378939, 8.715821], [1.173564, 2.671815, 7.468574], [1.1538, 6.182653, 7.513572], [2.380271, 4.45868, 6.309165], [2.391376, 7.9847, 6.311415], [1.149833, 6.16608, 5.058048], [1.111759, 2.641548, 5.148095], [2.40537, 6.654277, 14.47919], [4.875156, 10.194446, 14.243767], [3.63989, 8.499082, 15.615227], [2.403437, 4.401736, 15.41885], [4.875643, 10.310858, 16.724786], [3.64036, 6.220228, 16.55864], [2.405459, 4.547883, 17.869917], [2.40457, 8.038652, 17.678808], [4.854598, 2.958512, 0.683753], [4.855299, 6.452806, 0.488215], [3.620177, 4.780694, 1.7971], [2.386736, 0.689462, 1.630701], [4.856265, 6.596143, 2.941555], [3.621218, 2.506552, 2.745496], [2.380133, 0.790081, 4.10108], [4.853736, 4.353087, 3.874338], [-1.299564, 8.358881, 13.208749], [3.637858, 4.830844, 13.297402], [2.397768, 2.965937, 12.068114], [2.398911, 6.550687, 12.057759], [3.631688, 4.812758, 10.84791], [3.626987, 8.332465, 10.881653], [4.863817, 6.622094, 9.64085], [3.629696, 2.588468, 9.892416], [3.628309, 8.407417, 8.454439], [2.391397, 4.392741, 8.725329], [3.631394, 2.695012, 7.523334], [3.630338, 6.180957, 7.516097], [4.87097, 4.457922, 6.310066], [4.84699, 8.042572, 6.280735], [3.622381, 6.146632, 5.061176], [3.617511, 2.601573, 5.189184], [4.876821, 6.654601, 14.478984], [-0.067435, 10.194318, 14.243493], [-1.30264, 8.499258, 15.61429], [4.875043, 4.402113, 15.418862], [-0.067181, 10.31073, 16.724362], [-1.302117, 6.220604, 16.559342], [4.876835, 4.549626, 17.870162], [4.875311, 8.039014, 17.679107], [-0.087184, 2.962301, 0.684827], [-0.088012, 6.452449, 0.488273], [6.090127, 4.778075, 1.800878], [4.854242, 0.688045, 1.631667], [-0.08395, 6.602969, 2.938842], [6.081791, 2.500719, 2.754872], [4.859923, 0.781433, 4.103999], [-0.088412, 4.357616, 3.875651], [1.172063, 8.358817, 13.210314], [6.109227, 4.831041, 13.297279], [4.870112, 2.966081, 12.068069], [4.870183, 6.551107, 12.057432], [6.103838, 4.81205, 10.847764], [-1.315244, 8.331202, 10.87584], [-0.07916, 6.6165, 9.639392], [6.101645, 2.591668, 9.894413], [-1.313502, 8.413852, 8.451025], [4.87135, 4.392867, 8.725121], [6.088344, 2.669855, 7.467477], [6.09939, 6.193901, 7.508858], [-0.084176, 4.456292, 6.303635], [-0.070434, 8.044854, 6.280344], [6.09504, 6.176896, 5.064896], [6.119844, 2.640343, 5.146128]]}, "relaxed_by_dft_angstrom": {"symbols": ["Co", "Co", "Co", "Co", "Co", "Co", "Co", "Co", "Co", "Co", "Co", "Co", "Co", "Co", "Co", "Co", "Co", "Co", "Co", "Co", "Co", "Co", "Co", "Co", "Co", "Co", "Co", "Co", "Co", "Co", "Co", "Co", "Co", "Co", "Co", "Co", "Co", "Co", "Co", "Co", "Co", "Co", "Co", "Co", "Co", "Co", "Co", "Co", "Co", "Co", "Co", "Co", "Co", "Co", "Co", "Co", "Co", "Co", "Co", "Co", "Co", "Co", "Co", "Li", "Co", "Co", "Co", "Co", "Co", "Co", "Co", "Co", "Co", "Co", "Co", "Co", "Co", "Co", "Co", "Co", "Co", "Co", "Co", "Co", "Co", "Co", "Co", "Co", "Co", "Co", "Co", "Co", "Co", "Co", "Co", "Co"], "cell": [[7.4136, 0.0, 0.0], [-1.2356, 7.573413, 0.0], [-1.215007, 3.408036, 18.323157]], "positions": [[-0.065894, 6.645958, 14.480363], [2.404184, 10.188761, 14.243857], [1.167895, 8.493831, 15.613746], [-0.06745, 4.398173, 15.42259], [2.404748, 10.304686, 16.728414], [1.168624, 6.216724, 16.561085], [-0.065538, 4.544502, 17.874587], [-0.067179, 8.03808, 17.678251], [2.385813, 2.95406, 0.690136], [2.381058, 6.451344, 0.482002], [1.15026, 4.772912, 1.811203], [-0.089498, 0.691602, 1.63974], [2.385862, 6.581385, 2.947343], [1.151443, 2.499737, 2.752193], [-0.086239, 0.793387, 4.102874], [2.388998, 4.353865, 3.872766], [3.642624, 8.350237, 13.214833], [1.16687, 4.820417, 13.294273], [-0.072489, 2.955171, 12.068387], [-0.072621, 6.544721, 12.060902], [1.160498, 4.802711, 10.852383], [1.152148, 8.327767, 10.881036], [2.392665, 6.617161, 9.640781], [1.155311, 2.592224, 9.894288], [1.158878, 8.417376, 8.466652], [-0.077143, 4.386093, 8.718382], [1.174523, 2.683322, 7.473575], [1.153067, 6.198047, 7.512151], [2.384717, 4.467553, 6.299683], [2.390387, 8.000252, 6.310682], [1.14475, 6.186489, 5.058893], [1.116609, 2.649576, 5.146408], [2.405152, 6.644473, 14.480874], [4.875308, 10.188166, 14.245612], [3.640265, 8.494156, 15.612887], [2.403306, 4.397688, 15.420146], [4.876426, 10.30917, 16.721486], [3.639332, 6.217733, 16.559811], [2.406109, 4.546077, 17.867907], [2.4047, 8.037276, 17.675557], [4.854375, 2.953008, 0.68984], [4.857922, 6.454957, 0.483346], [3.619541, 4.792903, 1.77985], [2.387134, 0.684528, 1.632727], [4.859668, 6.586241, 2.94629], [3.620732, 2.518116, 2.73608], [2.387305, 0.79824, 4.100954], [4.847815, 4.358399, 3.875106], [-1.299313, 8.350072, 13.211281], [3.638272, 4.820873, 13.295654], [2.400689, 2.957225, 12.068573], [2.399153, 6.542773, 12.057701], [3.631074, 4.802043, 10.849876], [3.626309, 8.328465, 10.881475], [4.863216, 6.619256, 9.643451], [3.628593, 2.581364, 9.881573], [3.631217, 8.418498, 8.467777], [2.394797, 4.394788, 8.718975], [3.633115, 2.69346, 7.502609], [3.630631, 6.196667, 7.513633], [4.865239, 4.461703, 6.299189], [4.854043, 8.057334, 6.282928], [3.623347, 6.189183, 5.061535], [3.614705, 2.619677, 5.173355], [4.876258, 6.645878, 14.479598], [-0.067278, 10.187619, 14.245208], [-1.302723, 8.492529, 15.614115], [4.874112, 4.398327, 15.420967], [-0.067069, 10.307567, 16.721427], [-1.302492, 6.216478, 16.559127], [4.875176, 4.548561, 17.869728], [4.874928, 8.038477, 17.677379], [-0.086672, 2.962214, 0.674744], [-0.088261, 6.448416, 0.489718], [6.090638, 4.770969, 1.808764], [4.855056, 0.68613, 1.62863], [-0.088607, 6.602418, 2.931685], [6.087446, 2.500751, 2.752623], [4.851145, 0.798871, 4.096989], [-0.088751, 4.363959, 3.883191], [1.172848, 8.349399, 13.215316], [6.11009, 4.820747, 13.2941], [4.869561, 2.95805, 12.06826], [4.870071, 6.542408, 12.058801], [6.102422, 4.803825, 10.852254], [-1.316358, 8.325133, 10.873178], [-0.077329, 6.61628, 9.643838], [6.102159, 2.592298, 9.893909], [-1.311435, 8.41057, 8.454043], [4.867859, 4.395204, 8.718552], [6.092788, 2.680621, 7.472415], [6.100406, 6.200268, 7.510822], [-0.081828, 4.464427, 6.30906], [-0.075323, 8.057845, 6.282931], [6.095039, 6.192724, 5.072361], [6.112807, 2.649372, 5.144021]]}}, {"cell": "(10-13) twin boundary with one Li", "site": "in place of one Co, 0.0 Å from site 8, with like sites only 2.47 Å apart, 12 neighbours at 2.40–2.52 Å and the next at 3.41", "energy_from_the_grain_eV": -0.076, "dft_version": "0.2.0", "k_mesh": [5, 4, 2], "energy_eV": -487696.9903782767, "stress_GPa": [[1.2292, -0.046, 0.0155], [-0.046, -0.4466, 0.6669], [0.0155, 0.6669, -1.518]], "total_site_moment_bohr_magnetons": 180.87, "start_made_by": "relaxation in the learned potential PET-OMat", "start_angstrom": {"symbols": ["Co", "Co", "Co", "Co", "Co", "Co", "Co", "Co", "Co", "Co", "Co", "Co", "Co", "Co", "Co", "Co", "Co", "Co", "Co", "Co", "Co", "Co", "Co", "Co", "Co", "Co", "Co", "Co", "Co", "Co", "Co", "Co", "Co", "Co", "Co", "Co", "Co", "Co", "Co", "Co", "Co", "Co", "Co", "Co", "Co", "Co", "Co", "Co", "Co", "Co", "Co", "Co", "Co", "Co", "Co", "Co", "Co", "Co", "Co", "Co", "Co", "Co", "Co", "Co", "Co", "Co", "Co", "Co", "Co", "Co", "Co", "Co", "Co", "Co", "Co", "Co", "Co", "Li", "Co", "Co", "Co", "Co", "Co", "Co", "Co", "Co", "Co", "Co", "Co", "Co", "Co", "Co", "Co", "Co", "Co", "Co"], "cell": [[7.4136, 0.0, 0.0], [-1.2356, 7.573413, 0.0], [-1.215007, 3.408036, 18.323157]], "positions": [[-0.065001, 6.655531, 14.477496], [2.404863, 10.194838, 14.244726], [1.169596, 8.50231, 15.613686], [-0.066372, 4.403115, 15.416901], [2.40626, 10.317088, 16.724335], [1.170174, 6.222459, 16.555198], [-0.06416, 4.554005, 17.86635], [-0.06647, 8.039576, 17.67608], [2.385431, 2.963691, 0.671687], [2.385628, 6.451223, 0.491958], [1.1414, 4.772939, 1.806285], [-0.071199, 0.685079, 1.627723], [2.384059, 6.595236, 2.939935], [1.172101, 2.494463, 2.73746], [-0.085028, 0.789869, 4.141548], [2.38269, 4.348899, 3.880697], [3.644393, 8.358857, 13.208667], [1.166935, 4.829952, 13.29592], [-0.072366, 2.963781, 12.067879], [-0.072193, 6.548057, 12.057712], [1.160388, 4.807992, 10.845563], [1.153214, 8.327355, 10.879878], [2.390988, 6.611485, 9.640969], [1.157524, 2.587252, 9.89771], [1.15734, 8.404849, 8.460705], [-0.076439, 4.376805, 8.719064], [1.160778, 2.66489, 7.472742], [1.156585, 6.184377, 7.512746], [2.38742, 4.43976, 6.298502], [2.38874, 8.033963, 6.294912], [1.149625, 6.164029, 5.062207], [1.133439, 2.641032, 5.132479], [2.406658, 6.655546, 14.477342], [4.875347, 10.195471, 14.243671], [3.639759, 8.502173, 15.612392], [2.40386, 4.40296, 15.416703], [4.874799, 10.318502, 16.723959], [3.640378, 6.222771, 16.55793], [2.404682, 4.551324, 17.866715], [2.404671, 8.043726, 17.678315], [4.854073, 2.97458, 0.662365], [4.854629, 6.453116, 0.486559], [3.628662, 4.774104, 1.809438], [2.386255, 0.685807, 1.628902], [4.856724, 6.624879, 2.93527], [3.598536, 2.49578, 2.738328], [2.3852, 0.79938, 4.117737], [4.853526, 4.375373, 3.890868], [-1.298063, 8.358515, 13.209498], [3.638499, 4.829997, 13.297152], [2.39884, 2.963763, 12.067115], [2.39875, 6.54781, 12.057426], [3.630754, 4.808039, 10.845529], [3.623969, 8.326426, 10.879015], [4.862057, 6.611739, 9.641739], [3.629248, 2.587125, 9.89702], [3.627545, 8.404055, 8.461275], [2.394699, 4.377298, 8.716502], [3.630209, 2.664758, 7.47237], [3.624985, 6.18217, 7.514641], [4.85934, 4.446757, 6.308573], [4.858985, 8.022271, 6.309845], [3.622172, 6.161314, 5.063693], [3.62849, 2.643046, 5.131234], [4.877465, 6.656654, 14.477877], [-0.066335, 10.194524, 14.243814], [-1.301858, 8.503022, 15.612389], [4.875284, 4.405563, 15.421483], [-0.065994, 10.313791, 16.72519], [-1.301135, 6.223092, 16.557861], [4.877016, 4.556634, 17.887001], [4.876512, 8.049163, 17.671814], [-0.085642, 2.97537, 0.663635], [-0.08771, 6.458248, 0.490288], [6.089314, 4.802368, 1.78898], [4.839629, 0.683657, 1.627773], [-0.085914, 6.604557, 2.942743], [6.090743, 2.499737, 2.755504], [4.852926, 0.786598, 4.140543], [-0.086066, 4.36764, 3.891195], [1.173401, 8.358066, 13.210096], [6.108869, 4.830286, 13.297471], [4.869617, 2.964169, 12.067884], [4.86996, 6.547782, 12.057895], [6.10252, 4.808481, 10.845993], [-1.318289, 8.326334, 10.879674], [-0.078814, 6.612029, 9.64178], [6.100139, 2.588091, 9.90382], [-1.312706, 8.405085, 8.462053], [4.866321, 4.376461, 8.719473], [6.102774, 2.663308, 7.471719], [6.099283, 6.183756, 7.518587], [-0.08236, 4.446847, 6.306902], [-0.082517, 8.031374, 6.293963], [6.093682, 6.16943, 5.070377], [6.086044, 2.633533, 5.165663]]}, "relaxed_by_dft_angstrom": {"symbols": ["Co", "Co", "Co", "Co", "Co", "Co", "Co", "Co", "Co", "Co", "Co", "Co", "Co", "Co", "Co", "Co", "Co", "Co", "Co", "Co", "Co", "Co", "Co", "Co", "Co", "Co", "Co", "Co", "Co", "Co", "Co", "Co", "Co", "Co", "Co", "Co", "Co", "Co", "Co", "Co", "Co", "Co", "Co", "Co", "Co", "Co", "Co", "Co", "Co", "Co", "Co", "Co", "Co", "Co", "Co", "Co", "Co", "Co", "Co", "Co", "Co", "Co", "Co", "Co", "Co", "Co", "Co", "Co", "Co", "Co", "Co", "Co", "Co", "Co", "Co", "Co", "Co", "Li", "Co", "Co", "Co", "Co", "Co", "Co", "Co", "Co", "Co", "Co", "Co", "Co", "Co", "Co", "Co", "Co", "Co", "Co"], "cell": [[7.4136, 0.0, 0.0], [-1.2356, 7.573413, 0.0], [-1.215007, 3.408036, 18.323157]], "positions": [[-0.067369, 6.648784, 14.478662], [2.404096, 10.19043, 14.243866], [1.169001, 8.495653, 15.614169], [-0.066114, 4.399448, 15.420881], [2.407188, 10.312071, 16.720961], [1.168968, 6.217752, 16.552163], [-0.062809, 4.54706, 17.865684], [-0.068941, 8.030388, 17.68591], [2.384254, 2.95979, 0.670517], [2.383574, 6.446762, 0.481787], [1.146559, 4.777086, 1.805073], [-0.068198, 0.689082, 1.629793], [2.383608, 6.593305, 2.93595], [1.172749, 2.496283, 2.734173], [-0.084527, 0.803243, 4.130273], [2.38347, 4.363781, 3.881563], [3.644365, 8.351079, 13.20918], [1.167518, 4.822174, 13.29413], [-0.071165, 2.955461, 12.064171], [-0.072597, 6.542008, 12.059758], [1.159911, 4.800428, 10.84869], [1.152459, 8.322441, 10.878196], [2.391033, 6.61009, 9.642152], [1.156183, 2.587278, 9.898348], [1.158464, 8.409542, 8.46068], [-0.074932, 4.38185, 8.721019], [1.162281, 2.671561, 7.472132], [1.156997, 6.19234, 7.513664], [2.389426, 4.443151, 6.291906], [2.384027, 8.04727, 6.290283], [1.154775, 6.17967, 5.073445], [1.129102, 2.650452, 5.123801], [2.407942, 6.647859, 14.478556], [4.875684, 10.186033, 14.252126], [3.637022, 8.498285, 15.607182], [2.403359, 4.397988, 15.423175], [4.874008, 10.3172, 16.720912], [3.641167, 6.213018, 16.570236], [2.40237, 4.545361, 17.866637], [2.407392, 8.032729, 17.686384], [4.858262, 2.969787, 0.670753], [4.855403, 6.440131, 0.494779], [3.625348, 4.777878, 1.805413], [2.384803, 0.676112, 1.634152], [4.855784, 6.623814, 2.93873], [3.59678, 2.497305, 2.731926], [2.386537, 0.803127, 4.115365], [4.856664, 4.391918, 3.892831], [-1.297612, 8.350586, 13.209617], [3.639256, 4.82114, 13.293996], [2.398959, 2.955838, 12.066675], [2.398463, 6.542265, 12.059147], [3.629708, 4.800667, 10.848765], [3.623069, 8.320848, 10.875779], [4.86271, 6.608999, 9.640696], [3.627526, 2.587778, 9.898382], [3.62894, 8.406271, 8.459238], [2.393861, 4.380101, 8.715674], [3.630478, 2.670935, 7.471504], [3.625544, 6.18872, 7.514058], [4.862385, 4.454525, 6.309306], [4.859715, 8.03971, 6.328516], [3.618368, 6.186185, 5.070591], [3.637201, 2.654106, 5.120286], [4.877287, 6.65095, 14.47632], [-0.065803, 10.191007, 14.24285], [-1.29979, 8.497841, 15.606443], [4.873494, 4.402244, 15.419824], [-0.06679, 10.309972, 16.719637], [-1.303484, 6.210923, 16.571085], [4.876622, 4.549728, 17.87659], [4.875177, 8.05988, 17.64704], [-0.090186, 2.970204, 0.671497], [-0.087699, 6.441666, 0.494783], [6.088945, 4.791635, 1.78919], [4.836896, 0.686156, 1.629593], [-0.082284, 6.605068, 2.941176], [6.090389, 2.504654, 2.763541], [4.854034, 0.79933, 4.128435], [-0.087967, 4.387725, 3.893254], [1.173882, 8.348101, 13.216549], [6.109452, 4.819618, 13.293105], [4.869287, 2.955947, 12.064452], [4.869991, 6.541832, 12.059379], [6.101876, 4.801197, 10.849092], [-1.319424, 8.320731, 10.87619], [-0.078625, 6.611364, 9.642778], [6.098378, 2.585372, 9.900823], [-1.312113, 8.409181, 8.460995], [4.86318, 4.380656, 8.721877], [6.103095, 2.676042, 7.48001], [6.099305, 6.193831, 7.518541], [-0.084606, 4.45781, 6.307481], [-0.076967, 8.041762, 6.29026], [6.09177, 6.191576, 5.075854], [6.086971, 2.652047, 5.15727]]}}, {"cell": "clean Σ7(0001) twist boundary", "dft_version": "0.2.0", "k_mesh": [5, 5, 2], "energy_eV": -431046.17620130535, "stress_GPa": [[-1.3442, -0.006, 0.0108], [-0.006, -1.329, -0.0313], [0.0108, -0.0313, -3.2466]], "total_site_moment_bohr_magnetons": 160.09, "start_made_by": "relaxation in the learned potential PET-OMat", "start_angstrom": {"symbols": ["Co", "Co", "Co", "Co", "Co", "Co", "Co", "Co", "Co", "Co", "Co", "Co", "Co", "Co", "Co", "Co", "Co", "Co", "Co", "Co", "Co", "Co", "Co", "Co", "Co", "Co", "Co", "Co", "Co", "Co", "Co", "Co", "Co", "Co", "Co", "Co", "Co", "Co", "Co", "Co", "Co", "Co", "Co", "Co", "Co", "Co", "Co", "Co", "Co", "Co", "Co", "Co", "Co", "Co", "Co", "Co", "Co", "Co", "Co", "Co", "Co", "Co", "Co", "Co", "Co", "Co", "Co", "Co", "Co", "Co", "Co", "Co", "Co", "Co", "Co", "Co", "Co", "Co", "Co", "Co", "Co", "Co", "Co", "Co"], "cell": [[6.178, 2.140122, 0.0], [1.2356, 6.420366, 0.0], [1.2356, -3.56687, 24.167073]], "positions": [[3.109958, 3.232717, 21.205928], [8.099019, 4.728176, 19.216501], [3.102737, -1.06841, 21.168282], [1.842533, -1.735277, 19.167559], [4.30839, 1.082923, 21.205928], [3.066512, 0.329176, 19.167559], [5.570951, 3.195693, 21.205928], [4.329766, 2.503778, 19.193029], [5.565366, -1.063092, 21.180393], [5.607125, 4.547676, 19.216501], [6.792076, 1.072266, 21.168282], [5.461155, 0.375604, 19.216501], [8.036886, 3.227232, 21.168282], [6.844653, 2.497068, 19.167559], [0.62075, 0.366037, 1.018913], [8.038783, 4.641519, 23.182431], [1.853599, 2.504658, 1.017459], [1.856845, -1.771724, 23.183884], [3.093213, 4.64079, 1.018913], [3.09092, 0.359794, 23.183884], [4.332936, 6.784751, 1.018913], [4.329766, 2.503778, 23.198662], [4.329766, 2.503778, 1.002681], [4.326596, -1.777195, 23.182431], [5.568612, 4.647761, 1.017459], [5.56632, 0.366766, 23.182431], [6.802687, 6.77928, 1.017459], [6.805933, 2.502897, 23.183884], [0.560513, 0.27938, 4.984842], [5.549575, 1.774838, 2.995415], [1.814879, 2.510487, 5.033784], [0.622646, 1.780323, 3.033061], [3.198378, 4.631952, 4.984842], [1.867456, 3.935289, 3.033061], [3.052408, 0.459879, 4.984842], [3.094166, 6.070648, 3.02095], [4.329766, 2.503778, 5.008314], [3.088582, 1.811862, 2.995415], [5.593021, 4.678379, 5.033784], [4.351142, 3.924633, 2.995415], [6.816999, 6.742833, 5.033784], [5.556796, 6.075965, 3.033061], [1.35106, -1.677017, 15.078952], [6.196111, 0.234161, 17.068379], [4.862754, 3.838095, 15.116598], [3.460077, 3.582513, 17.117321], [7.140845, 2.893567, 15.078952], [5.698824, 2.717583, 17.117321], [3.261794, -0.125582, 15.078952], [1.858566, -0.349718, 17.091851], [6.800966, 5.357274, 15.104486], [4.126539, -1.165478, 17.068379], [2.90772, 2.2982, 15.116598], [7.609048, 4.162406, 17.068379], [5.218825, 1.375039, 15.116598], [3.830398, 1.211237, 17.117321], [2.564355, 4.742569, 11.098894], [6.095178, 0.264987, 13.102449], [4.855951, 3.824851, 11.100347], [3.448776, 3.620003, 13.100996], [7.151322, 2.913273, 11.098894], [5.736941, 2.708625, 13.100996], [3.273622, -0.144509, 11.098894], [1.858566, -0.349718, 13.086218], [6.800966, 5.357274, 11.115126], [5.38591, 5.152064, 13.102449], [2.922591, 2.298931, 11.100347], [1.508211, 2.094282, 13.102449], [5.210756, 1.387552, 11.100347], [3.803581, 1.182705, 13.100996], [2.463421, 4.773394, 7.132964], [7.308473, 6.684573, 9.122391], [4.829134, 3.796319, 7.084023], [3.440708, 3.632517, 9.084745], [1.050484, 0.84515, 7.132964], [5.751812, 2.709356, 9.084745], [4.532993, 6.173033, 7.132964], [1.858566, -0.349718, 9.096857], [6.800966, 5.357274, 7.109492], [5.397738, 5.133138, 9.122391], [2.960709, 2.289972, 7.084023], [1.518688, 2.113989, 9.122391], [5.199456, 1.425042, 7.084023], [3.796779, 1.169461, 9.084745]]}, "relaxed_by_dft_angstrom": {"symbols": ["Co", "Co", "Co", "Co", "Co", "Co", "Co", "Co", "Co", "Co", "Co", "Co", "Co", "Co", "Co", "Co", "Co", "Co", "Co", "Co", "Co", "Co", "Co", "Co", "Co", "Co", "Co", "Co", "Co", "Co", "Co", "Co", "Co", "Co", "Co", "Co", "Co", "Co", "Co", "Co", "Co", "Co", "Co", "Co", "Co", "Co", "Co", "Co", "Co", "Co", "Co", "Co", "Co", "Co", "Co", "Co", "Co", "Co", "Co", "Co", "Co", "Co", "Co", "Co", "Co", "Co", "Co", "Co", "Co", "Co", "Co", "Co", "Co", "Co", "Co", "Co", "Co", "Co", "Co", "Co", "Co", "Co", "Co", "Co"], "cell": [[6.178, 2.140122, 0.0], [1.2356, 6.420366, 0.0], [1.2356, -3.56687, 24.167073]], "positions": [[3.113488, 3.237392, 21.178122], [8.104955, 4.732617, 19.207993], [3.109112, -1.064983, 21.14821], [1.845696, -1.74068, 19.164713], [4.302576, 1.083643, 21.178122], [3.06961, 0.334617, 19.164713], [5.573234, 3.190298, 21.178122], [4.329766, 2.503778, 19.206269], [5.565366, -1.063092, 21.175832], [5.608003, 4.540315, 19.207993], [6.791856, 1.065032, 21.14821], [5.454341, 0.378523, 19.207993], [8.030731, 3.231041, 21.14821], [6.838393, 2.497031, 19.164713], [0.619379, 0.366729, 1.002921], [8.040153, 4.640826, 23.198422], [1.853692, 2.502887, 0.995248], [1.855358, -1.77269, 23.206095], [3.093298, 4.639257, 1.002921], [3.0925, 0.358989, 23.206095], [4.334221, 6.785591, 1.002921], [4.329766, 2.503778, 23.218346], [4.329766, 2.503778, 0.982997], [4.325311, -1.778036, 23.198422], [5.567032, 4.648567, 0.995248], [5.566234, 0.368299, 23.198422], [6.804175, 6.780246, 0.995248], [6.805841, 2.504668, 23.206095], [0.554578, 0.274939, 4.99335], [5.546044, 1.770163, 3.023222], [1.821139, 2.510525, 5.03663], [0.628802, 1.776515, 3.053133], [3.205192, 4.629032, 4.99335], [1.867677, 3.942524, 3.053133], [3.051529, 0.467241, 4.99335], [3.094166, 6.070648, 3.025511], [4.329766, 2.503778, 4.995074], [3.086298, 1.817257, 3.023222], [5.589923, 4.672939, 5.03663], [4.356956, 3.923913, 3.023222], [6.813837, 6.748235, 5.03663], [5.55042, 6.072539, 3.053133], [1.356725, -1.678507, 15.106758], [6.203522, 0.234343, 17.076887], [4.869883, 3.839346, 15.13667], [3.459219, 3.588715, 17.120167], [7.136722, 2.889405, 15.106758], [5.704623, 2.715225, 17.120167], [3.260251, -0.119931, 15.106758], [1.858566, -0.349718, 17.078611], [6.800966, 5.357274, 15.109048], [4.122676, -1.15915, 17.076887], [2.903072, 2.303748, 15.13667], [7.6055, 4.155896, 17.076887], [5.216344, 1.368239, 15.13667], [3.825457, 1.207394, 17.120167], [2.563706, 4.741177, 11.114885], [6.095826, 0.266379, 13.086458], [4.854928, 3.8263, 11.122559], [3.44701, 3.619842, 13.078785], [7.15044, 2.914531, 11.114885], [5.737685, 2.710235, 13.078785], [3.275152, -0.144374, 11.114885], [1.858566, -0.349718, 13.066533], [6.800966, 5.357274, 11.13481], [5.384381, 5.15193, 13.086458], [2.921848, 2.29732, 11.122559], [1.509092, 2.093025, 13.086458], [5.212523, 1.387713, 11.122559], [3.804604, 1.181256, 13.078785], [2.45601, 4.773212, 7.124457], [7.302807, 6.686062, 9.094585], [4.834076, 3.800162, 7.081176], [3.443188, 3.639317, 9.064674], [1.054032, 0.851659, 7.124457], [5.756461, 2.703808, 9.064674], [4.536856, 6.166706, 7.124457], [1.858566, -0.349718, 9.092295], [6.800966, 5.357274, 7.122733], [5.399281, 5.127486, 9.094585], [2.95491, 2.292331, 7.081176], [1.52281, 2.118151, 9.094585], [5.200313, 1.418841, 7.081176], [3.78965, 1.168209, 9.064674]]}}, {"cell": "Σ7(0001) twist boundary with one Li", "site": "in place of one Co, with the grains slid, 10 neighbours at 2.25–2.51 Å and the next at 3.21", "energy_from_the_grain_eV": -0.296, "dft_version": "0.2.0", "k_mesh": [5, 5, 2], "energy_eV": -426119.2830425967, "stress_GPa": [[-1.1876, -0.0034, 0.0138], [-0.0034, -1.1835, -0.0254], [0.0138, -0.0254, -3.3961]], "total_site_moment_bohr_magnetons": 157.89, "start_made_by": "relaxation in the learned potential PET-OMat", "start_angstrom": {"symbols": ["Co", "Co", "Co", "Co", "Co", "Co", "Co", "Co", "Co", "Co", "Co", "Co", "Co", "Co", "Co", "Co", "Co", "Co", "Co", "Co", "Co", "Co", "Co", "Co", "Co", "Co", "Co", "Co", "Co", "Co", "Co", "Co", "Co", "Co", "Co", "Co", "Co", "Co", "Li", "Co", "Co", "Co", "Co", "Co", "Co", "Co", "Co", "Co", "Co", "Co", "Co", "Co", "Co", "Co", "Co", "Co", "Co", "Co", "Co", "Co", "Co", "Co", "Co", "Co", "Co", "Co", "Co", "Co", "Co", "Co", "Co", "Co", "Co", "Co", "Co", "Co", "Co", "Co", "Co", "Co", "Co", "Co", "Co", "Co"], "cell": [[6.178, 2.140122, 0.0], [1.2356, 6.420366, 0.0], [1.2356, -3.56687, 24.167073]], "positions": [[2.723603, 2.81345, 21.165211], [7.623215, 4.161263, 19.213924], [2.743786, -1.479874, 21.16319], [1.4721, -2.192732, 19.179108], [3.983584, 0.691878, 21.165211], [2.850275, -0.057019, 19.219588], [5.231485, 2.806355, 21.155456], [3.943835, 2.196395, 19.235673], [5.206082, -1.458063, 21.178704], [5.21551, 4.229678, 19.164025], [6.450011, 0.662934, 21.187222], [5.223799, -0.004597, 19.173444], [7.692667, 2.794628, 21.172945], [6.466883, 2.065191, 19.179108], [0.276542, -0.043143, 1.00162], [7.683723, 4.235139, 23.201171], [1.509912, 2.095518, 0.99837], [1.507531, -2.18328, 23.214865], [2.740129, 4.230901, 1.00162], [2.747795, -0.046418, 23.20739], [3.979001, 6.379538, 1.004589], [3.979724, 2.100533, 23.204863], [3.978358, 2.09501, 1.000897], [3.977746, -2.184167, 23.201729], [5.213051, 4.237845, 0.997662], [5.214828, -0.043205, 23.208646], [6.449423, 6.383363, 0.995401], [6.448669, 2.099209, 23.214865], [0.339823, -0.058495, 5.022463], [5.227437, 1.406228, 3.04454], [1.562362, 2.138672, 5.029429], [0.289642, 1.376896, 3.023091], [2.704088, 4.175869, 5.022463], [1.476189, 3.53137, 3.036806], [2.682292, -0.014897, 5.035094], [2.758957, 5.635959, 3.021292], [3.991021, 2.034259, 5.013345], [2.741148, 1.388939, 3.05407], [5.211536, 4.231596, 4.992926], [3.976759, 3.514619, 3.030825], [6.419697, 6.451664, 5.016798], [5.205086, 5.671526, 3.023091], [1.690428, -1.282306, 15.141992], [6.457643, 0.670351, 17.133124], [5.221762, 4.238292, 15.107934], [3.836537, 4.021797, 17.117858], [7.503123, 3.339348, 15.131285], [6.100829, 3.152676, 17.117858], [3.605, 0.254552, 15.131285], [2.109867, 0.079704, 17.060969], [7.143362, 5.77268, 15.118745], [4.472009, -0.87355, 17.123523], [3.289855, 2.703891, 15.123552], [8.105506, 4.717758, 17.082718], [5.577688, 1.792088, 15.134259], [4.184425, 1.48294, 17.077053], [2.913664, 5.158628, 11.124085], [6.450879, 0.671562, 13.094729], [5.213609, 4.238489, 11.134186], [3.799265, 4.035491, 13.08084], [7.510356, 3.321387, 11.130614], [6.096582, 3.115128, 13.08084], [3.626324, 0.264183, 11.130614], [2.209404, 0.057671, 13.09198], [7.164115, 5.767683, 11.127778], [5.745496, 5.561813, 13.08706], [3.271518, 2.704964, 11.136835], [1.863086, 2.507703, 13.095673], [5.56723, 1.783576, 11.130306], [4.159705, 1.582551, 13.089453], [2.929296, 5.202804, 7.080324], [7.680165, 7.092024, 9.05253], [5.219577, 4.240882, 7.249231], [3.786855, 4.044581, 9.102221], [1.314388, 1.129112, 7.091323], [6.106973, 3.092481, 9.102221], [4.92517, 6.687391, 7.091323], [2.230933, 0.06135, 9.106166], [7.190126, 5.726806, 7.102073], [5.758739, 5.569656, 9.094487], [3.227946, 2.757038, 7.096987], [1.858749, 2.49264, 9.082919], [5.517913, 1.775124, 7.085988], [4.137604, 1.599552, 9.090653]]}, "relaxed_by_dft_angstrom": {"symbols": ["Co", "Co", "Co", "Co", "Co", "Co", "Co", "Co", "Co", "Co", "Co", "Co", "Co", "Co", "Co", "Co", "Co", "Co", "Co", "Co", "Co", "Co", "Co", "Co", "Co", "Co", "Co", "Co", "Co", "Co", "Co", "Co", "Co", "Co", "Co", "Co", "Co", "Co", "Li", "Co", "Co", "Co", "Co", "Co", "Co", "Co", "Co", "Co", "Co", "Co", "Co", "Co", "Co", "Co", "Co", "Co", "Co", "Co", "Co", "Co", "Co", "Co", "Co", "Co", "Co", "Co", "Co", "Co", "Co", "Co", "Co", "Co", "Co", "Co", "Co", "Co", "Co", "Co", "Co", "Co", "Co", "Co", "Co", "Co"], "cell": [[6.178, 2.140122, 0.0], [1.2356, 6.420366, 0.0], [1.2356, -3.56687, 24.167073]], "positions": [[2.717515, 2.804139, 21.183808], [7.61942, 4.152693, 19.216816], [2.732881, -1.487694, 21.166856], [1.463739, -2.179806, 19.173528], [3.98652, 0.694639, 21.183674], [2.848768, -0.059756, 19.216554], [5.234402, 2.809781, 21.166901], [3.938949, 2.195705, 19.216856], [5.204337, -1.452824, 21.166943], [5.214328, 4.236333, 19.188208], [6.45008, 0.669985, 21.177851], [5.239819, -0.007776, 19.173346], [7.703283, 2.790701, 21.183197], [6.468106, 2.056635, 19.172467], [0.271016, -0.041604, 1.00823], [7.682517, 4.23297, 23.198766], [1.508487, 2.096785, 1.014518], [1.511204, -2.180657, 23.205527], [2.74519, 4.23704, 1.008098], [2.747842, -0.044455, 23.19849], [3.978586, 6.377776, 1.014767], [3.977155, 2.101123, 23.198626], [3.978623, 2.096045, 1.014352], [3.978599, -2.183654, 23.214186], [5.214522, 4.236937, 0.982149], [5.215137, -0.048105, 23.205585], [6.449388, 6.375316, 1.008099], [6.445498, 2.098434, 23.205668], [0.333281, -0.046876, 5.015649], [5.231784, 1.405501, 3.029159], [1.549135, 2.141934, 5.019127], [0.270355, 1.382615, 3.019326], [2.709841, 4.186045, 5.015111], [1.479649, 3.527543, 3.029283], [2.683967, -0.029201, 5.019215], [2.753822, 5.63741, 3.02954], [3.997361, 2.038948, 5.0198], [2.743366, 1.383636, 3.048417], [5.214931, 4.237891, 5.03313], [3.979476, 3.525587, 3.018811], [6.423168, 6.432075, 5.015177], [5.215966, 5.662029, 3.018822], [1.688384, -1.286403, 15.133025], [6.45086, 0.67053, 17.109648], [5.21505, 4.237441, 15.122439], [3.84509, 4.020819, 17.123609], [7.510677, 3.34583, 15.115245], [6.087703, 3.159414, 17.122535], [3.604357, 0.251031, 15.115457], [2.111371, 0.084365, 17.079996], [7.136994, 5.77363, 15.132769], [4.476668, -0.88846, 17.122961], [3.295201, 2.695535, 15.116115], [8.112261, 4.721678, 17.079794], [5.584594, 1.805148, 15.13308], [4.186456, 1.48626, 17.080359], [2.915279, 5.1616, 11.125035], [6.450347, 0.670526, 13.089472], [5.21487, 4.237182, 11.119872], [3.800514, 4.038907, 13.082421], [7.510281, 3.326118, 11.131386], [6.093503, 3.111686, 13.082511], [3.6208, 0.260449, 11.131433], [2.210275, 0.059552, 13.096878], [7.165336, 5.76651, 11.124972], [5.750071, 5.560932, 13.082254], [3.278078, 2.704933, 11.13121], [1.863681, 2.507588, 13.096692], [5.564074, 1.783395, 11.125002], [4.156977, 1.584054, 13.096909], [2.934384, 5.200134, 7.083656], [7.685619, 7.090428, 9.050585], [5.214356, 4.236797, 7.28332], [3.776634, 4.035215, 9.111846], [1.313882, 1.126676, 7.088719], [6.107824, 3.092812, 9.112008], [4.916356, 6.694612, 7.088439], [2.237639, 0.06101, 9.084767], [7.188603, 5.730178, 7.083341], [5.758436, 5.583044, 9.112102], [3.235382, 2.749559, 7.08876], [1.850438, 2.48248, 9.084458], [5.520553, 1.780924, 7.084185], [4.141128, 1.607063, 9.084424]]}}, {"cell": "Σ7(0001) twist boundary with one Li", "site": "in place of one Co, 0.1 Å from site 3, 12 neighbours at 2.43–2.53 Å and the next at 3.48", "energy_from_the_grain_eV": -0.023, "dft_version": "0.2.0", "k_mesh": [5, 5, 2], "energy_eV": -426119.0101713994, "stress_GPa": [[-1.2909, -0.0056, 0.01], [-0.0056, -1.2768, -0.0308], [0.01, -0.0308, -3.2973]], "total_site_moment_bohr_magnetons": 157.91, "start_made_by": "relaxation in the learned potential PET-OMat", "start_angstrom": {"symbols": ["Co", "Co", "Co", "Co", "Co", "Co", "Co", "Co", "Co", "Co", "Co", "Co", "Co", "Co", "Co", "Co", "Co", "Co", "Co", "Co", "Co", "Co", "Co", "Co", "Co", "Co", "Co", "Co", "Co", "Co", "Co", "Co", "Co", "Co", "Co", "Co", "Li", "Co", "Co", "Co", "Co", "Co", "Co", "Co", "Co", "Co", "Co", "Co", "Co", "Co", "Co", "Co", "Co", "Co", "Co", "Co", "Co", "Co", "Co", "Co", "Co", "Co", "Co", "Co", "Co", "Co", "Co", "Co", "Co", "Co", "Co", "Co", "Co", "Co", "Co", "Co", "Co", "Co", "Co", "Co", "Co", "Co", "Co", "Co"], "cell": [[6.178, 2.140122, 0.0], [1.2356, 6.420366, 0.0], [1.2356, -3.56687, 24.167073]], "positions": [[3.115786, 3.238308, 21.181843], [8.10757, 4.733266, 19.211971], [3.111307, -1.064315, 21.151388], [1.847805, -1.739825, 19.168928], [4.304751, 1.084361, 21.181843], [3.071932, 0.335202, 19.168928], [5.575642, 3.191009, 21.181843], [4.33206, 2.50456, 19.210803], [5.56766, -1.06231, 21.178818], [5.61002, 4.540885, 19.211971], [6.794101, 1.065956, 21.151388], [5.456589, 0.37965, 19.211971], [8.033172, 3.231793, 21.151388], [6.840842, 2.497936, 19.168928], [0.618295, 0.370202, 1.004568], [8.04279, 4.640002, 23.200372], [1.851524, 2.500124, 1.001293], [1.856518, -1.771379, 23.208082], [3.094949, 4.635768, 1.004568], [3.094903, 0.358524, 23.208082], [4.340534, 6.787952, 1.004568], [4.33206, 2.50456, 23.221647], [4.33206, 2.50456, 0.977255], [4.326042, -1.776749, 23.200372], [5.568486, 4.654985, 1.001293], [5.569746, 0.370181, 23.200372], [6.81177, 6.778937, 1.001293], [6.809159, 2.506168, 23.208082], [0.582231, 0.255461, 4.977212], [5.547328, 1.765976, 3.007913], [1.801234, 2.496668, 5.065429], [0.616976, 1.775124, 3.072796], [3.212352, 4.661906, 4.977212], [1.878912, 3.932164, 3.072796], [3.023597, 0.456191, 4.977212], [3.09646, 6.07143, 2.998013], [4.33206, 2.50456, 5.026017], [3.084793, 1.821398, 3.007913], [5.590639, 4.700264, 5.065429], [4.364058, 3.926305, 3.007913], [6.839907, 6.737112, 5.065429], [5.557892, 6.086634, 3.072796], [1.359147, -1.677742, 15.112794], [6.206025, 0.234997, 17.081991], [4.872289, 3.840207, 15.142556], [3.46153, 3.589293, 17.125523], [7.138938, 2.890085, 15.112794], [5.706732, 2.716094, 17.125523], [3.262495, -0.119031, 15.112794], [1.86086, -0.348936, 17.083921], [6.80326, 5.358056, 15.115181], [4.124976, -1.158123, 17.081991], [2.905241, 2.304588, 15.142556], [7.607578, 4.156561, 17.081991], [5.21865, 1.368884, 15.142556], [3.827917, 1.208293, 17.125523], [2.565732, 4.744918, 11.122563], [6.098665, 0.266317, 13.093093], [4.858775, 3.828077, 11.13236], [3.449505, 3.620999, 13.085682], [7.15543, 2.914064, 11.122563], [5.740203, 2.710654, 13.085682], [3.275016, -0.145304, 11.122563], [1.86086, -0.348936, 13.074347], [6.80326, 5.358056, 11.139986], [5.387132, 5.153607, 13.093093], [2.922503, 2.29895, 11.13236], [1.510382, 2.093756, 13.093093], [5.214901, 1.386652, 11.13236], [3.806472, 1.182025, 13.085682], [2.477241, 4.756286, 7.114881], [7.310081, 6.688962, 9.096493], [4.838308, 3.811786, 7.1169], [3.444425, 3.640434, 9.084659], [1.031521, 0.844894, 7.114881], [5.759574, 2.705336, 9.084659], [4.545016, 6.192742, 7.114881], [1.86086, -0.348936, 9.085221], [6.80326, 5.358056, 7.143219], [5.397249, 5.131522, 9.096493], [2.946845, 2.28937, 7.1169], [1.524448, 2.11356, 9.096493], [5.211027, 1.412523, 7.1169], [3.792181, 1.167908, 9.084659]]}, "relaxed_by_dft_angstrom": {"symbols": ["Co", "Co", "Co", "Co", "Co", "Co", "Co", "Co", "Co", "Co", "Co", "Co", "Co", "Co", "Co", "Co", "Co", "Co", "Co", "Co", "Co", "Co", "Co", "Co", "Co", "Co", "Co", "Co", "Co", "Co", "Co", "Co", "Co", "Co", "Co", "Co", "Li", "Co", "Co", "Co", "Co", "Co", "Co", "Co", "Co", "Co", "Co", "Co", "Co", "Co", "Co", "Co", "Co", "Co", "Co", "Co", "Co", "Co", "Co", "Co", "Co", "Co", "Co", "Co", "Co", "Co", "Co", "Co", "Co", "Co", "Co", "Co", "Co", "Co", "Co", "Co", "Co", "Co", "Co", "Co", "Co", "Co", "Co", "Co"], "cell": [[6.178, 2.140122, 0.0], [1.2356, 6.420366, 0.0], [1.2356, -3.56687, 24.167073]], "positions": [[3.116386, 3.238907, 21.188274], [8.107766, 4.734439, 19.212514], [3.110987, -1.063437, 21.154127], [1.847741, -1.739576, 19.168773], [4.303933, 1.084581, 21.188274], [3.071748, 0.335022, 19.168773], [5.575861, 3.19019, 21.188274], [4.33206, 2.50456, 19.211073], [5.56766, -1.06231, 21.185982], [5.610939, 4.540128, 19.212514], [6.795021, 1.065794, 21.154127], [5.455474, 0.379234, 19.212514], [8.032571, 3.231078, 21.154127], [6.84109, 2.497866, 19.168773], [0.615498, 0.371527, 1.016293], [8.043957, 4.637944, 23.195157], [1.855439, 2.50082, 1.015196], [1.858969, -1.770291, 23.205326], [3.095201, 4.632683, 1.016293], [3.092734, 0.360104, 23.205326], [4.343081, 6.789713, 1.016293], [4.33206, 2.50456, 23.227089], [4.33206, 2.50456, 0.956044], [4.323676, -1.77673, 23.195157], [5.567131, 4.651246, 1.015196], [5.570946, 0.372221, 23.195157], [6.809209, 6.781979, 1.015196], [6.808876, 2.5035, 23.205326], [0.576105, 0.253471, 4.966511], [5.531754, 1.764838, 3.008831], [1.806031, 2.502632, 5.06894], [0.625081, 1.779079, 3.065996], [3.217137, 4.657596, 4.966511], [1.871434, 3.937206, 3.065996], [3.024937, 0.46249, 4.966511], [3.09646, 6.07143, 2.992915], [4.33206, 2.50456, 5.074603], [3.091595, 1.835455, 3.008831], [5.593405, 4.693129, 5.06894], [4.37283, 3.913386, 3.008831], [6.832344, 6.738284, 5.06894], [5.557265, 6.077638, 3.065996], [1.35865, -1.677997, 15.112089], [6.205795, 0.234989, 17.082919], [4.87139, 3.840078, 15.140751], [3.461507, 3.589092, 17.126516], [7.138965, 2.890642, 15.112089], [5.706568, 2.716214, 17.126516], [3.262965, -0.119333, 15.112089], [1.86086, -0.348936, 17.085214], [6.80326, 5.358056, 15.11572], [4.125098, -1.158319, 17.082919], [2.905802, 2.303874, 15.140751], [7.607687, 4.156765, 17.082919], [5.218988, 1.369727, 15.140751], [3.828104, 1.208373, 17.126516], [2.567245, 4.745851, 11.121622], [6.099428, 0.266018, 13.093523], [4.859029, 3.826791, 11.128495], [3.449318, 3.621378, 13.085247], [7.155483, 2.912288, 11.121622], [5.740624, 2.710627, 13.085247], [3.273452, -0.144461, 11.121622], [1.86086, -0.348936, 13.078277], [6.80326, 5.358056, 11.137423], [5.38701, 5.154416, 13.093523], [2.923489, 2.299812, 11.128495], [1.509742, 2.093245, 13.093523], [5.213662, 1.387075, 11.128495], [3.806237, 1.181673, 13.085247], [2.482916, 4.747751, 7.105727], [7.315499, 6.686476, 9.098233], [4.829083, 3.822071, 7.113179], [3.442116, 3.636375, 9.080224], [1.021293, 0.844247, 7.105727], [5.757212, 2.709366, 9.080224], [4.54957, 6.201925, 7.105727], [1.86086, -0.348936, 9.065617], [6.80326, 5.358056, 7.144958], [5.396694, 5.137457, 9.098233], [2.94255, 2.276238, 7.113179], [1.519586, 2.110111, 9.098233], [5.224547, 1.415369, 7.113179], [3.796851, 1.167938, 9.080224]]}}, {"cell": "Σ7(0001) twist boundary with one Li", "site": "in place of one Co, 0.0 Å from site 5, with like sites only 2.46 Å apart, 12 neighbours at 2.41–2.53 Å and the next at 3.42", "energy_from_the_grain_eV": 0.046, "dft_version": "0.2.0", "k_mesh": [5, 5, 2], "energy_eV": -426118.9418483804, "stress_GPa": [[-1.3526, 0.0146, 0.0809], [0.0146, -1.3897, 0.2026], [0.0809, 0.2026, -3.2331]], "total_site_moment_bohr_magnetons": 157.99, "start_made_by": "relaxation in the learned potential PET-OMat", "start_angstrom": {"symbols": ["Li", "Co", "Co", "Co", "Co", "Co", "Co", "Co", "Co", "Co", "Co", "Co", "Co", "Co", "Co", "Co", "Co", "Co", "Co", "Co", "Co", "Co", "Co", "Co", "Co", "Co", "Co", "Co", "Co", "Co", "Co", "Co", "Co", "Co", "Co", "Co", "Co", "Co", "Co", "Co", "Co", "Co", "Co", "Co", "Co", "Co", "Co", "Co", "Co", "Co", "Co", "Co", "Co", "Co", "Co", "Co", "Co", "Co", "Co", "Co", "Co", "Co", "Co", "Co", "Co", "Co", "Co", "Co", "Co", "Co", "Co", "Co", "Co", "Co", "Co", "Co", "Co", "Co", "Co", "Co", "Co", "Co", "Co", "Co"], "cell": [[6.178, 2.140122, 0.0], [1.2356, 6.420366, 0.0], [1.2356, -3.56687, 24.167073]], "positions": [[3.111892, 3.243372, 21.178579], [8.115455, 4.74245, 19.191713], [3.10487, -1.045169, 21.157317], [1.846601, -1.719257, 19.137408], [4.31053, 1.070406, 21.184925], [3.074544, 0.353423, 19.179728], [5.590609, 3.180015, 21.184922], [4.338024, 2.498297, 19.186156], [5.543399, -1.068753, 21.181989], [5.581761, 4.539234, 19.226447], [6.787593, 1.083043, 21.150393], [5.466194, 0.374728, 19.219238], [8.013239, 3.223339, 21.156463], [6.842862, 2.50925, 19.158309], [0.61506, 0.365162, 1.019083], [8.028462, 4.638462, 23.228427], [1.84864, 2.505799, 1.001443], [1.852466, -1.771535, 23.235129], [3.093912, 4.636892, 1.00895], [3.089367, 0.370388, 23.20769], [4.328653, 6.784652, 1.01132], [4.326872, 2.496769, 23.244943], [4.321821, 2.499694, 0.98877], [4.306552, -1.787058, 23.196012], [5.563345, 4.646133, 1.003504], [5.572994, 0.357671, 23.196161], [6.800453, 6.779808, 1.004498], [6.801796, 2.501039, 23.22148], [0.549467, 0.27489, 5.003522], [5.540513, 1.768643, 3.03277], [1.818709, 2.509953, 5.045374], [0.625276, 1.776272, 3.062994], [3.201449, 4.626713, 4.998742], [1.863675, 3.941909, 3.061845], [3.044608, 0.465823, 5.000832], [3.089519, 6.068643, 3.034596], [4.326494, 2.502472, 5.002378], [3.080884, 1.816237, 3.031705], [5.586718, 4.673395, 5.042781], [4.353213, 3.921335, 3.031335], [6.809221, 6.747299, 5.044114], [5.545179, 6.071632, 3.061212], [1.364285, -1.676261, 15.111439], [6.206362, 0.240338, 17.079062], [4.87955, 3.842649, 15.139777], [3.465364, 3.591348, 17.111852], [7.144558, 2.890249, 15.107531], [5.708059, 2.717815, 17.120532], [3.268997, -0.120205, 15.112193], [1.869286, -0.344515, 17.08653], [6.809178, 5.358782, 15.113261], [4.134842, -1.156761, 17.08884], [2.911015, 2.303396, 15.138601], [7.61545, 4.161735, 17.078051], [5.224276, 1.370781, 15.138185], [3.835386, 1.204978, 17.121512], [2.572069, 4.742181, 11.12004], [6.103795, 0.267729, 13.090885], [4.86312, 3.827526, 11.1279], [3.454647, 3.621528, 13.083471], [7.158802, 2.915471, 11.120391], [5.744908, 2.712039, 13.082532], [3.283529, -0.143256, 11.119779], [1.866732, -0.348144, 13.071085], [6.80913, 5.358416, 11.139895], [5.392161, 5.154087, 13.090455], [2.930013, 2.298548, 11.127662], [1.516308, 2.094587, 13.091209], [5.22083, 1.388551, 11.12795], [3.812061, 1.182302, 13.082989], [2.464062, 4.772841, 7.131967], [7.309976, 6.686361, 9.100298], [4.841997, 3.798643, 7.087849], [3.450611, 3.639524, 9.070413], [1.062708, 0.850053, 7.131886], [5.764274, 2.704629, 9.07136], [4.546147, 6.16732, 7.130159], [1.86637, -0.349195, 9.098428], [6.807636, 5.356642, 7.12922], [5.406076, 5.127812, 9.100099], [2.960623, 2.292006, 7.087787], [1.529806, 2.118627, 9.100722], [5.2082, 1.419446, 7.088758], [3.796928, 1.168934, 9.070537]]}, "relaxed_by_dft_angstrom": {"symbols": ["Li", "Co", "Co", "Co", "Co", "Co", "Co", "Co", "Co", "Co", "Co", "Co", "Co", "Co", "Co", "Co", "Co", "Co", "Co", "Co", "Co", "Co", "Co", "Co", "Co", "Co", "Co", "Co", "Co", "Co", "Co", "Co", "Co", "Co", "Co", "Co", "Co", "Co", "Co", "Co", "Co", "Co", "Co", "Co", "Co", "Co", "Co", "Co", "Co", "Co", "Co", "Co", "Co", "Co", "Co", "Co", "Co", "Co", "Co", "Co", "Co", "Co", "Co", "Co", "Co", "Co", "Co", "Co", "Co", "Co", "Co", "Co", "Co", "Co", "Co", "Co", "Co", "Co", "Co", "Co", "Co", "Co", "Co", "Co"], "cell": [[6.178, 2.140122, 0.0], [1.2356, 6.420366, 0.0], [1.2356, -3.56687, 24.167073]], "positions": [[3.114699, 3.234824, 21.222846], [8.110039, 4.726604, 19.230072], [3.093372, -1.047455, 21.157707], [1.841352, -1.728845, 19.156438], [4.312346, 1.078093, 21.18303], [3.068643, 0.343704, 19.174685], [5.588813, 3.163857, 21.190527], [4.33301, 2.487324, 19.190782], [5.539349, -1.09333, 21.182067], [5.572909, 4.524249, 19.219455], [6.79246, 1.060068, 21.149683], [5.460126, 0.352421, 19.227175], [8.010286, 3.215738, 21.158871], [6.831197, 2.488813, 19.146801], [0.615989, 0.362849, 1.027678], [8.03067, 4.632884, 23.210633], [1.84872, 2.500296, 0.997203], [1.85422, -1.776215, 23.209506], [3.091577, 4.635465, 1.00662], [3.090995, 0.367206, 23.203823], [4.327454, 6.779887, 1.004631], [4.328193, 2.491098, 23.225815], [4.325087, 2.498658, 0.987328], [4.304674, -1.791762, 23.196146], [5.565706, 4.641836, 0.997559], [5.571538, 0.347844, 23.194575], [6.799286, 6.779301, 0.999291], [6.801996, 2.495239, 23.208077], [0.551684, 0.277995, 4.998416], [5.54253, 1.768917, 3.028657], [1.819931, 2.5108, 5.044609], [0.625729, 1.776922, 3.058779], [3.204021, 4.629565, 4.999259], [1.864533, 3.940712, 3.057527], [3.049388, 0.467853, 4.998941], [3.09072, 6.06833, 3.033524], [4.327966, 2.503543, 5.002153], [3.083088, 1.816273, 3.027339], [5.587619, 4.675563, 5.041746], [4.353929, 3.922959, 3.027684], [6.812027, 6.747908, 5.043414], [5.547225, 6.072019, 3.054255], [1.364938, -1.668478, 15.113302], [6.209476, 0.262965, 17.090443], [4.880952, 3.853905, 15.130668], [3.471408, 3.612138, 17.112625], [7.148114, 2.903822, 15.108983], [5.712947, 2.741497, 17.110914], [3.272564, -0.111162, 15.11159], [1.873216, -0.32699, 17.089109], [6.811503, 5.370414, 15.11836], [4.14015, -1.135018, 17.086625], [2.914765, 2.312085, 15.140798], [7.621897, 4.185199, 17.087077], [5.226107, 1.381752, 15.139205], [3.834765, 1.224383, 17.130751], [2.571386, 4.742504, 11.119649], [6.105074, 0.271455, 13.096516], [4.863109, 3.827455, 11.125893], [3.455674, 3.62448, 13.08675], [7.158738, 2.915853, 11.119383], [5.746199, 2.71305, 13.085818], [3.282371, -0.143016, 11.119054], [1.867737, -0.345772, 13.075854], [6.808935, 5.358753, 11.137804], [5.394163, 5.157688, 13.093373], [2.929779, 2.299064, 11.126474], [1.516433, 2.098582, 13.094712], [5.2199, 1.388426, 11.12553], [3.813119, 1.185894, 13.085681], [2.460742, 4.771716, 7.130507], [7.309546, 6.6846, 9.102966], [4.839589, 3.798264, 7.085221], [3.449301, 3.637281, 9.072312], [1.06134, 0.848394, 7.129342], [5.762462, 2.703354, 9.073195], [4.543293, 6.164779, 7.128892], [1.864875, -0.351306, 9.09923], [6.806035, 5.35526, 7.127906], [5.404918, 5.126727, 9.102305], [2.959631, 2.290396, 7.086277], [1.528485, 2.116537, 9.101912], [5.20578, 1.418574, 7.087759], [3.796505, 1.167494, 9.072201]]}}], "run_times": ["r²SCAN lattice constants in the DFT code (2 atoms): 114 s on 16 vCPUs (AMD EPYC).", "r²SCAN equation of state in the DFT code (2 atoms): 35 s on 16 vCPUs (AMD EPYC).", "vibrations with the learned potential PET-OMat (96 atoms): 72 s on 16 vCPUs (AMD EPYC).", "search for sites, and vibrations, with the learned potential PET-OMat, 4 runs (80 to 96 atoms): 63 to 149 s each on 16 vCPUs (Intel Xeon).", "r²SCAN relaxation, 13 runs (80 to 96 atoms): 153 to 3,787 s each on 60 vCPUs (AMD EPYC, Intel Xeon).", "search for the boundary's structure with the learned potential PET-OMat, 3 runs (80 to 96 atoms): 78 to 117 s each on 16 vCPUs (Intel Xeon).", "r²SCAN relaxation (84 atoms): 2,105 s on 16 vCPUs (Intel Xeon)."]}